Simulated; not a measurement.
{"material": "Sc in Ag at 550 K", "family": "solutes at the grain boundaries of a chip's metals", "design": {"metal": "Ag", "solute": "Sc", "kelvin": 550}, "subject": "A solute's segregation to high-angle grain boundaries of a metal", "method": "The DFT code: r²SCAN with PAW at 420 eV and Gaussian smearing of 0.2 eV, extrapolated to none, with spin where the host is Ni, and a starting spin on solutes that may keep one. One solute lies in a cube of 108 atoms, or at one of three high-angle boundaries in a periodic bicrystal of 88 to 100. The learned potential PET-OMat (or PET-MAD, for O and F in Ni) picks up to four sites at each, and DFT relaxes them. The boundaries' widths, the harmonic vibrations and the thermal expansion come from such a potential. White and Coghlan's isotherm combines the sites. Each energy is corrected, from DFT's stress, for the strain that the cell would release if the grain could swell or the boundary widen. The boundary's stiffness is the potential's.", "check_against_measurements": {"summary": "Fourteen pairs, eleven in Cu or Ni and one each in Al, Pt and Nb, were compared with tracer diffusion, Auger spectra, microanalysis and boundary energies (among them Divinski and co-workers' on Ag, Bi, Ge and Ni in Cu), whose methods can differ by 0.3 eV, and by 0.9 for Fe in Cu. The change between two solutes, which was tested only in Cu and Ni, was 0.28 eV off, against 0.46 for predicting no change (in Cu alone, 0.27 against 0.34), with 17 of 18 large changes in the right direction, and our values were on average 0.2 eV too strong, and up to 0.5, or 0.7 for Co in Nb, a metal that isn't offered because one of our boundaries in it is unsound. The measured values were about 0.6 of ours, so the error grows with the strength, and none stronger than −1.1 eV was checked outside Fe. In Fe, which isn't offered, ten pairs did worse than predicting no change (0.55 against 0.35). Six more pairs, whose measurements are probably only bounds, came out 0.2 to 0.7 eV stronger than those, and nothing checks a solute in Ag, the deepest site or the added volume. The clean boundaries' energies, which the reports print, failed a check against hot metals (0.92 J/m² in Cu, against 0.63).", "properties": {"free energy of segregation to the boundaries": {"bar": "missed, with an error in a change of 0.28 eV on the fourteen pairs that we picked after seeing the measurements and before calculating, which is just at the bar and beats the 0.46 of predicting no change, and of 0.47 eV, with 12 of 18 large changes in the right direction, under the rules as first written, where predicting no change gives 0.39", "least_change_taken_as_resolved": "0.55 eV"}}, "failed": {"a clean boundary's energy": "an error in a change of 0.60 in the logarithm, against a bar of 0.30 and 0.50 for predicting no change"}}, "limits": "Three ordered boundaries stand for a polycrystal's. The sites fill independently, so solutes neither attract nor repel one another, beyond their own images 7 to 10 Å away. Whether the solute would dissolve or precipitate isn't tested. A site is set aside if the boundary rebuilds around it and stays so without the solute. In the small cell one grain can slide about 1 Å towards a solute. Such sites are kept, and their number is rough. A solute with no preference comes out near −0.05 eV, since the sites that are counted can make several monolayers. A solute with spin starts from one state in each cell, and no lower one is sought. In test cells of non-magnetic metals, of which only Cu's had a grain boundary, other starts lowered none by more than 0.13 eV, except Co in Au (0.7 eV).", "values": [{"property": "volume that one dissolved atom adds", "value": 3.355, "unit": "Å³"}, {"property": "free energy of segregation to the boundaries", "value": -0.098, "unit": "eV"}, {"property": "segregation energy at the deepest site that was calculated", "value": -0.18, "unit": "eV"}], "free_energy_of_segregation_eV_by_kelvin": {"400": -0.108, "500": -0.1, "600": -0.095, "700": -0.092, "800": -0.092, "900": -0.095}, "report": "Ag is fcc here, with a = 4.105 Å and a bulk modulus of 102 GPa.\nIn the grain, Sc (in place of one Ag, 12 neighbours at 2.92 Å and the next at 4.10) changes the volume by +3.35 Å³, or +19% of one Ag atom's. The learned potential PET-OMat relaxed that cell, and r²SCAN's forces on it were too small to ask for a further step.\nThe energy to move one Sc from the grain to each site, without vibrations, so that a negative one attracts it. The learned potential PET-OMat picked and first relaxed these sites, and r²SCAN in the DFT code relaxed them further wherever its forces asked for that. A site's number names a place in that clean boundary, and is the same for every solute in this metal. Its count can take in other sites that are nearly alike.\n  Σ5(210) tilt, clean 0.58 J/m² at 0 K:\n    -0.18 eV, counted as 5.3 sites/nm² (in place of one Ag, 0.4 Å from site 2, 15 neighbours at 2.85–3.78 Å and the next at 4.11)\n    -0.17 eV, counted as 5.3 sites/nm² (in place of one Ag, 0.3 Å from site 2, 11 neighbours at 2.85–3.18 Å and the next at 3.58)\n    -0.16 eV, counted as 5.3 sites/nm² (in place of one Ag, 0.1 Å from site 3, 12 neighbours at 3.00–3.14 Å and the next at 3.99)\n  Σ9(221) tilt, clean 0.45 J/m² at 0 K:\n    +0.03 eV, counted as 4.0 sites/nm² (in place of one Ag, 0.1 Å from site 10, with like sites only 2.90 Å apart, 12 neighbours at 2.85–2.97 Å and the next at 4.02)\n    +0.03 eV, counted as 7.9 sites/nm² (in place of one Ag, 0.3 Å from site 3, with like sites only 2.90 Å apart, 11 neighbours at 2.74–3.19 Å and the next at 3.71)\n    +0.12 eV, counted as 11.9 sites/nm² (in place of one Ag, 0.0 Å from site 9, with like sites only 2.90 Å apart, 12 neighbours at 2.90–2.97 Å and the next at 3.99)\n  Σ5(100) twist, clean 0.47 J/m² at 0 K:\n    -0.15 eV, counted as 4.7 sites/nm² (in place of one Ag, 0.0 Å from site 2, 12 neighbours at 3.01–3.03 Å and the next at 4.00)\n    -0.08 eV, counted as 19.0 sites/nm² (in place of one Ag, 0.1 Å from site 3, with like sites only 2.85 Å apart, 12 neighbours at 2.87–3.03 Å and the next at 4.02)\n    -0.01 eV, counted as 4.7 sites/nm² (in place of one Ag, 0.0 Å from site 4, 12 neighbours at 2.89–2.95 Å and the next at 4.06)\n    +0.40 eV, counted as 4.7 sites/nm² (interstitial, with the grains slid, 13 neighbours at 2.81–3.30 Å and the next at 4.03)\nTo the three boundaries together, at 550 K and a quarter of a monolayer, the free energy of segregation is -0.10 eV. It would be -0.13 without the vibrations and thermal expansion, which are the learned potential's, on the structures that it relaxed.", "cells": [{"cell": "clean grain", "dft_version": "0.2.0", "k_mesh": [6, 6, 6], "energy_eV": -821225.5032094361, "stress_GPa": [[0.0319, -0.0, 0.0], [-0.0, 0.0319, -0.0], [0.0, -0.0, 0.0319]], "total_site_moment_bohr_magnetons": 0.0, "start_made_by": "the ideal lattice", "start_angstrom": {"symbols": ["Ag", "Ag", "Ag", "Ag", "Ag", "Ag", "Ag", "Ag", "Ag", "Ag", "Ag", "Ag", "Ag", "Ag", "Ag", "Ag", "Ag", "Ag", "Ag", "Ag", "Ag", "Ag", "Ag", "Ag", "Ag", "Ag", "Ag", "Ag", "Ag", "Ag", "Ag", "Ag", "Ag", "Ag", "Ag", "Ag", "Ag", "Ag", "Ag", "Ag", "Ag", "Ag", "Ag", "Ag", "Ag", "Ag", "Ag", "Ag", "Ag", "Ag", "Ag", "Ag", "Ag", "Ag", "Ag", "Ag", "Ag", "Ag", "Ag", "Ag", "Ag", "Ag", "Ag", "Ag", "Ag", "Ag", "Ag", "Ag", "Ag", "Ag", "Ag", "Ag", "Ag", "Ag", "Ag", "Ag", "Ag", "Ag", "Ag", "Ag", "Ag", "Ag", "Ag", "Ag", "Ag", "Ag", "Ag", "Ag", "Ag", "Ag", "Ag", "Ag", "Ag", "Ag", "Ag", "Ag", "Ag", "Ag", "Ag", "Ag", "Ag", "Ag", "Ag", "Ag", "Ag", "Ag", "Ag", "Ag"], "cell": [[12.3144, 0.0, 0.0], [0.0, 12.3144, 0.0], [0.0, 0.0, 12.3144]], "positions": [[0.0, 0.0, 0.0], [0.0, 2.0524, 2.0524], [2.0524, 0.0, 2.0524], [2.0524, 2.0524, 0.0], [0.0, 0.0, 4.1048], [0.0, 2.0524, 6.1572], [2.0524, 0.0, 6.1572], [2.0524, 2.0524, 4.1048], [0.0, 0.0, 8.2096], [0.0, 2.0524, 10.262], [2.0524, 0.0, 10.262], [2.0524, 2.0524, 8.2096], [0.0, 4.1048, 0.0], [0.0, 6.1572, 2.0524], [2.0524, 4.1048, 2.0524], [2.0524, 6.1572, 0.0], [0.0, 4.1048, 4.1048], [0.0, 6.1572, 6.1572], [2.0524, 4.1048, 6.1572], [2.0524, 6.1572, 4.1048], [0.0, 4.1048, 8.2096], [0.0, 6.1572, 10.262], [2.0524, 4.1048, 10.262], [2.0524, 6.1572, 8.2096], [0.0, 8.2096, 0.0], [0.0, 10.262, 2.0524], [2.0524, 8.2096, 2.0524], [2.0524, 10.262, 0.0], [0.0, 8.2096, 4.1048], [0.0, 10.262, 6.1572], [2.0524, 8.2096, 6.1572], [2.0524, 10.262, 4.1048], [0.0, 8.2096, 8.2096], [0.0, 10.262, 10.262], [2.0524, 8.2096, 10.262], [2.0524, 10.262, 8.2096], [4.1048, 0.0, 0.0], [4.1048, 2.0524, 2.0524], [6.1572, 0.0, 2.0524], [6.1572, 2.0524, 0.0], [4.1048, 0.0, 4.1048], [4.1048, 2.0524, 6.1572], [6.1572, 0.0, 6.1572], [6.1572, 2.0524, 4.1048], [4.1048, 0.0, 8.2096], [4.1048, 2.0524, 10.262], [6.1572, 0.0, 10.262], [6.1572, 2.0524, 8.2096], [4.1048, 4.1048, 0.0], [4.1048, 6.1572, 2.0524], [6.1572, 4.1048, 2.0524], [6.1572, 6.1572, 0.0], [4.1048, 4.1048, 4.1048], [4.1048, 6.1572, 6.1572], [6.1572, 4.1048, 6.1572], [6.1572, 6.1572, 4.1048], [4.1048, 4.1048, 8.2096], [4.1048, 6.1572, 10.262], [6.1572, 4.1048, 10.262], [6.1572, 6.1572, 8.2096], [4.1048, 8.2096, 0.0], [4.1048, 10.262, 2.0524], [6.1572, 8.2096, 2.0524], [6.1572, 10.262, 0.0], [4.1048, 8.2096, 4.1048], [4.1048, 10.262, 6.1572], [6.1572, 8.2096, 6.1572], [6.1572, 10.262, 4.1048], [4.1048, 8.2096, 8.2096], [4.1048, 10.262, 10.262], [6.1572, 8.2096, 10.262], [6.1572, 10.262, 8.2096], [8.2096, 0.0, 0.0], [8.2096, 2.0524, 2.0524], [10.262, 0.0, 2.0524], [10.262, 2.0524, 0.0], [8.2096, 0.0, 4.1048], [8.2096, 2.0524, 6.1572], [10.262, 0.0, 6.1572], [10.262, 2.0524, 4.1048], [8.2096, 0.0, 8.2096], [8.2096, 2.0524, 10.262], [10.262, 0.0, 10.262], [10.262, 2.0524, 8.2096], [8.2096, 4.1048, 0.0], [8.2096, 6.1572, 2.0524], [10.262, 4.1048, 2.0524], [10.262, 6.1572, 0.0], [8.2096, 4.1048, 4.1048], [8.2096, 6.1572, 6.1572], [10.262, 4.1048, 6.1572], [10.262, 6.1572, 4.1048], [8.2096, 4.1048, 8.2096], [8.2096, 6.1572, 10.262], [10.262, 4.1048, 10.262], [10.262, 6.1572, 8.2096], [8.2096, 8.2096, 0.0], [8.2096, 10.262, 2.0524], [10.262, 8.2096, 2.0524], [10.262, 10.262, 0.0], [8.2096, 8.2096, 4.1048], [8.2096, 10.262, 6.1572], [10.262, 8.2096, 6.1572], [10.262, 10.262, 4.1048], [8.2096, 8.2096, 8.2096], [8.2096, 10.262, 10.262], [10.262, 8.2096, 10.262], [10.262, 10.262, 8.2096]]}, "relaxed_by_dft_angstrom": {"symbols": ["Ag", "Ag", "Ag", "Ag", "Ag", "Ag", "Ag", "Ag", "Ag", "Ag", "Ag", "Ag", "Ag", "Ag", "Ag", "Ag", "Ag", "Ag", "Ag", "Ag", "Ag", "Ag", "Ag", "Ag", "Ag", "Ag", "Ag", "Ag", "Ag", "Ag", "Ag", "Ag", "Ag", "Ag", "Ag", "Ag", "Ag", "Ag", "Ag", "Ag", "Ag", "Ag", "Ag", "Ag", "Ag", "Ag", "Ag", "Ag", "Ag", "Ag", "Ag", "Ag", "Ag", "Ag", "Ag", "Ag", "Ag", "Ag", "Ag", "Ag", "Ag", "Ag", "Ag", "Ag", "Ag", "Ag", "Ag", "Ag", "Ag", "Ag", "Ag", "Ag", "Ag", "Ag", "Ag", "Ag", "Ag", "Ag", "Ag", "Ag", "Ag", "Ag", "Ag", "Ag", "Ag", "Ag", "Ag", "Ag", "Ag", "Ag", "Ag", "Ag", "Ag", "Ag", "Ag", "Ag", "Ag", "Ag", "Ag", "Ag", "Ag", "Ag", "Ag", "Ag", "Ag", "Ag", "Ag", "Ag"], "cell": [[12.3144, 0.0, 0.0], [0.0, 12.3144, 0.0], [0.0, 0.0, 12.3144]], "positions": [[0.0, 0.0, 0.0], [0.0, 2.0524, 2.0524], [2.0524, 0.0, 2.0524], [2.0524, 2.0524, 0.0], [0.0, 0.0, 4.1048], [0.0, 2.0524, 6.1572], [2.0524, 0.0, 6.1572], [2.0524, 2.0524, 4.1048], [0.0, 0.0, 8.2096], [0.0, 2.0524, 10.262], [2.0524, 0.0, 10.262], [2.0524, 2.0524, 8.2096], [0.0, 4.1048, 0.0], [0.0, 6.1572, 2.0524], [2.0524, 4.1048, 2.0524], [2.0524, 6.1572, 0.0], [0.0, 4.1048, 4.1048], [0.0, 6.1572, 6.1572], [2.0524, 4.1048, 6.1572], [2.0524, 6.1572, 4.1048], [0.0, 4.1048, 8.2096], [0.0, 6.1572, 10.262], [2.0524, 4.1048, 10.262], [2.0524, 6.1572, 8.2096], [0.0, 8.2096, 0.0], [0.0, 10.262, 2.0524], [2.0524, 8.2096, 2.0524], [2.0524, 10.262, 0.0], [0.0, 8.2096, 4.1048], [0.0, 10.262, 6.1572], [2.0524, 8.2096, 6.1572], [2.0524, 10.262, 4.1048], [0.0, 8.2096, 8.2096], [0.0, 10.262, 10.262], [2.0524, 8.2096, 10.262], [2.0524, 10.262, 8.2096], [4.1048, 0.0, 0.0], [4.1048, 2.0524, 2.0524], [6.1572, 0.0, 2.0524], [6.1572, 2.0524, 0.0], [4.1048, 0.0, 4.1048], [4.1048, 2.0524, 6.1572], [6.1572, 0.0, 6.1572], [6.1572, 2.0524, 4.1048], [4.1048, 0.0, 8.2096], [4.1048, 2.0524, 10.262], [6.1572, 0.0, 10.262], [6.1572, 2.0524, 8.2096], [4.1048, 4.1048, 0.0], [4.1048, 6.1572, 2.0524], [6.1572, 4.1048, 2.0524], [6.1572, 6.1572, 0.0], [4.1048, 4.1048, 4.1048], [4.1048, 6.1572, 6.1572], [6.1572, 4.1048, 6.1572], [6.1572, 6.1572, 4.1048], [4.1048, 4.1048, 8.2096], [4.1048, 6.1572, 10.262], [6.1572, 4.1048, 10.262], [6.1572, 6.1572, 8.2096], [4.1048, 8.2096, 0.0], [4.1048, 10.262, 2.0524], [6.1572, 8.2096, 2.0524], [6.1572, 10.262, 0.0], [4.1048, 8.2096, 4.1048], [4.1048, 10.262, 6.1572], [6.1572, 8.2096, 6.1572], [6.1572, 10.262, 4.1048], [4.1048, 8.2096, 8.2096], [4.1048, 10.262, 10.262], [6.1572, 8.2096, 10.262], [6.1572, 10.262, 8.2096], [8.2096, 0.0, 0.0], [8.2096, 2.0524, 2.0524], [10.262, 0.0, 2.0524], [10.262, 2.0524, 0.0], [8.2096, 0.0, 4.1048], [8.2096, 2.0524, 6.1572], [10.262, 0.0, 6.1572], [10.262, 2.0524, 4.1048], [8.2096, 0.0, 8.2096], [8.2096, 2.0524, 10.262], [10.262, 0.0, 10.262], [10.262, 2.0524, 8.2096], [8.2096, 4.1048, 0.0], [8.2096, 6.1572, 2.0524], [10.262, 4.1048, 2.0524], [10.262, 6.1572, 0.0], [8.2096, 4.1048, 4.1048], [8.2096, 6.1572, 6.1572], [10.262, 4.1048, 6.1572], [10.262, 6.1572, 4.1048], [8.2096, 4.1048, 8.2096], [8.2096, 6.1572, 10.262], [10.262, 4.1048, 10.262], [10.262, 6.1572, 8.2096], [8.2096, 8.2096, 0.0], [8.2096, 10.262, 2.0524], [10.262, 8.2096, 2.0524], [10.262, 10.262, 0.0], [8.2096, 8.2096, 4.1048], [8.2096, 10.262, 6.1572], [10.262, 8.2096, 6.1572], [10.262, 10.262, 4.1048], [8.2096, 8.2096, 8.2096], [8.2096, 10.262, 10.262], [10.262, 8.2096, 10.262], [10.262, 10.262, 8.2096]]}}, {"cell": "grain with one Sc", "site": "in place of one Ag, 12 neighbours at 2.92 Å and the next at 4.10", "energy_from_the_grain_eV": 0.0, "k_mesh": [6, 6, 6], "energy_eV": -815762.659666473, "stress_GPa": [[-0.1517, 0.0, -0.0], [0.0, -0.1517, 0.0], [-0.0, 0.0, -0.1517]], "total_site_moment_bohr_magnetons": 0.0, "start_made_by": "relaxation in the learned potential PET-OMat", "start_angstrom": {"symbols": ["Sc", "Ag", "Ag", "Ag", "Ag", "Ag", "Ag", "Ag", "Ag", "Ag", "Ag", "Ag", "Ag", "Ag", "Ag", "Ag", "Ag", "Ag", "Ag", "Ag", "Ag", "Ag", "Ag", "Ag", "Ag", "Ag", "Ag", "Ag", "Ag", "Ag", "Ag", "Ag", "Ag", "Ag", "Ag", "Ag", "Ag", "Ag", "Ag", "Ag", "Ag", "Ag", "Ag", "Ag", "Ag", "Ag", "Ag", "Ag", "Ag", "Ag", "Ag", "Ag", "Ag", "Ag", "Ag", "Ag", "Ag", "Ag", "Ag", "Ag", "Ag", "Ag", "Ag", "Ag", "Ag", "Ag", "Ag", "Ag", "Ag", "Ag", "Ag", "Ag", "Ag", "Ag", "Ag", "Ag", "Ag", "Ag", "Ag", "Ag", "Ag", "Ag", "Ag", "Ag", "Ag", "Ag", "Ag", "Ag", "Ag", "Ag", "Ag", "Ag", "Ag", "Ag", "Ag", "Ag", "Ag", "Ag", "Ag", "Ag", "Ag", "Ag", "Ag", "Ag", "Ag", "Ag", "Ag", "Ag"], "cell": [[12.3144, 0.0, 0.0], [0.0, 12.3144, 0.0], [0.0, 0.0, 12.3144]], "positions": [[0.001141, 0.002503, 0.005775], [0.001141, 2.067001, 2.070273], [2.065639, 0.002503, 2.070273], [2.065639, 2.067001, 0.005775], [0.001141, 0.002503, 4.101943], [0.001141, 2.051004, 6.162975], [2.049642, 0.002503, 6.162975], [2.055348, 2.056709, 4.113783], [0.001141, 0.002503, 8.224007], [0.001141, 2.067001, 10.255677], [2.065639, 0.002503, 10.255677], [2.055348, 2.056709, 8.212167], [0.001141, 4.098671, 0.005775], [0.001141, 6.159703, 2.054275], [2.055348, 4.110512, 2.059981], [2.049642, 6.159703, 0.005775], [0.001141, 4.117889, 4.121161], [0.001141, 6.159703, 6.162975], [2.055083, 4.106852, 6.162975], [2.055083, 6.159703, 4.110124], [0.001141, 4.117889, 8.204789], [0.001141, 6.159703, 10.271675], [2.055348, 4.110512, 10.265969], [2.055083, 6.159703, 8.215826], [0.001141, 8.220735, 0.005775], [0.001141, 10.252405, 2.070273], [2.055348, 8.208895, 2.059981], [2.065639, 10.252405, 0.005775], [0.001141, 8.201517, 4.121161], [0.001141, 10.268403, 6.162975], [2.055083, 8.212554, 6.162975], [2.055348, 10.262697, 4.113783], [0.001141, 8.201517, 8.204789], [0.001141, 10.252405, 10.255677], [2.055348, 8.208895, 10.265969], [2.055348, 10.262697, 8.212167], [4.09731, 0.002503, 0.005775], [4.10915, 2.056709, 2.059981], [6.158341, 0.002503, 2.054275], [6.158341, 2.051004, 0.005775], [4.116527, 0.002503, 4.121161], [4.105491, 2.056445, 6.162975], [6.158341, 0.002503, 6.162975], [6.158341, 2.056445, 4.110124], [4.116527, 0.002503, 8.204789], [4.10915, 2.056709, 10.265969], [6.158341, 0.002503, 10.271675], [6.158341, 2.056445, 8.215826], [4.116527, 4.117889, 0.005775], [4.105491, 6.159703, 2.059717], [6.158341, 4.106852, 2.059717], [6.158341, 6.159703, 0.005775], [4.105813, 4.107175, 4.110446], [4.105973, 6.159703, 6.162975], [6.158341, 4.107335, 6.162975], [6.158341, 6.159703, 4.110606], [4.105813, 4.107175, 8.215504], [4.105491, 6.159703, 10.266234], [6.158341, 4.106852, 10.266234], [6.158341, 6.159703, 8.215344], [4.116527, 8.201517, 0.005775], [4.10915, 10.262697, 2.059981], [6.158341, 8.212554, 2.059717], [6.158341, 10.268403, 0.005775], [4.105813, 8.212232, 4.110446], [4.105491, 10.262962, 6.162975], [6.158341, 8.212072, 6.162975], [6.158341, 10.262962, 4.110124], [4.105813, 8.212232, 8.215504], [4.10915, 10.262697, 10.265969], [6.158341, 8.212554, 10.266234], [6.158341, 10.262962, 8.215826], [8.219373, 0.002503, 0.005775], [8.207533, 2.056709, 2.059981], [10.251044, 0.002503, 2.070273], [10.251044, 2.067001, 0.005775], [8.200156, 0.002503, 4.121161], [8.211192, 2.056445, 6.162975], [10.267041, 0.002503, 6.162975], [10.261335, 2.056709, 4.113783], [8.200156, 0.002503, 8.204789], [8.207533, 2.056709, 10.265969], [10.251044, 0.002503, 10.255677], [10.261335, 2.056709, 8.212167], [8.200156, 4.117889, 0.005775], [8.211192, 6.159703, 2.059717], [10.261335, 4.110512, 2.059981], [10.267041, 6.159703, 0.005775], [8.21087, 4.107175, 4.110446], [8.21071, 6.159703, 6.162975], [10.2616, 4.106852, 6.162975], [10.2616, 6.159703, 4.110124], [8.21087, 4.107175, 8.215504], [8.211192, 6.159703, 10.266234], [10.261335, 4.110512, 10.265969], [10.2616, 6.159703, 8.215826], [8.200156, 8.201517, 0.005775], [8.207533, 10.262697, 2.059981], [10.261335, 8.208895, 2.059981], [10.251044, 10.252405, 0.005775], [8.21087, 8.212232, 4.110446], [8.211192, 10.262962, 6.162975], [10.2616, 8.212554, 6.162975], [10.261335, 10.262697, 4.113783], [8.21087, 8.212232, 8.215504], [8.207533, 10.262697, 10.265969], [10.261335, 8.208895, 10.265969], [10.261335, 10.262697, 8.212167]]}, "relaxed_by_dft_angstrom": {"symbols": ["Sc", "Ag", "Ag", "Ag", "Ag", "Ag", "Ag", "Ag", "Ag", "Ag", "Ag", "Ag", "Ag", "Ag", "Ag", "Ag", "Ag", "Ag", "Ag", "Ag", "Ag", "Ag", "Ag", "Ag", "Ag", "Ag", "Ag", "Ag", "Ag", "Ag", "Ag", "Ag", "Ag", "Ag", "Ag", "Ag", "Ag", "Ag", "Ag", "Ag", "Ag", "Ag", "Ag", "Ag", "Ag", "Ag", "Ag", "Ag", "Ag", "Ag", "Ag", "Ag", "Ag", "Ag", "Ag", "Ag", "Ag", "Ag", "Ag", "Ag", "Ag", "Ag", "Ag", "Ag", "Ag", "Ag", "Ag", "Ag", "Ag", "Ag", "Ag", "Ag", "Ag", "Ag", "Ag", "Ag", "Ag", "Ag", "Ag", "Ag", "Ag", "Ag", "Ag", "Ag", "Ag", "Ag", "Ag", "Ag", "Ag", "Ag", "Ag", "Ag", "Ag", "Ag", "Ag", "Ag", "Ag", "Ag", "Ag", "Ag", "Ag", "Ag", "Ag", "Ag", "Ag", "Ag", "Ag", "Ag"], "cell": [[12.3144, 0.0, 0.0], [0.0, 12.3144, 0.0], [0.0, 0.0, 12.3144]], "positions": [[0.001141, 0.002503, 0.005775], [0.001141, 2.067001, 2.070273], [2.065639, 0.002503, 2.070273], [2.065639, 2.067001, 0.005775], [0.001141, 0.002503, 4.101943], [0.001141, 2.051003, 6.162975], [2.049642, 0.002503, 6.162975], [2.055348, 2.056709, 4.113783], [0.001141, 0.002503, 8.224007], [0.001141, 2.067001, 10.255677], [2.065639, 0.002503, 10.255677], [2.055348, 2.056709, 8.212167], [0.001141, 4.098671, 0.005775], [0.001141, 6.159703, 2.054275], [2.055348, 4.110511, 2.059981], [2.049642, 6.159703, 0.005775], [0.001141, 4.117889, 4.121161], [0.001141, 6.159703, 6.162975], [2.055083, 4.106852, 6.162975], [2.055083, 6.159703, 4.110124], [0.001141, 4.117889, 8.204789], [0.001141, 6.159703, 10.271675], [2.055348, 4.110511, 10.265969], [2.055083, 6.159703, 8.215826], [0.001141, 8.220735, 0.005775], [0.001141, 10.252405, 2.070273], [2.055348, 8.208895, 2.059981], [2.065639, 10.252405, 0.005775], [0.001141, 8.201517, 4.121161], [0.001141, 10.268403, 6.162975], [2.055083, 8.212554, 6.162975], [2.055348, 10.262697, 4.113783], [0.001141, 8.201517, 8.204789], [0.001141, 10.252405, 10.255677], [2.055348, 8.208895, 10.265969], [2.055348, 10.262697, 8.212167], [4.097309, 0.002503, 0.005775], [4.10915, 2.056709, 2.059981], [6.158341, 0.002503, 2.054275], [6.158341, 2.051003, 0.005775], [4.116527, 0.002503, 4.121161], [4.10549, 2.056445, 6.162975], [6.158341, 0.002503, 6.162975], [6.158341, 2.056445, 4.110124], [4.116527, 0.002503, 8.204789], [4.10915, 2.056709, 10.265969], [6.158341, 0.002503, 10.271675], [6.158341, 2.056445, 8.215826], [4.116527, 4.117889, 0.005775], [4.10549, 6.159703, 2.059717], [6.158341, 4.106852, 2.059717], [6.158341, 6.159703, 0.005775], [4.105813, 4.107174, 4.110446], [4.105973, 6.159703, 6.162975], [6.158341, 4.107334, 6.162975], [6.158341, 6.159703, 4.110606], [4.105813, 4.107174, 8.215504], [4.10549, 6.159703, 10.266234], [6.158341, 4.106852, 10.266234], [6.158341, 6.159703, 8.215344], [4.116527, 8.201517, 0.005775], [4.10915, 10.262697, 2.059981], [6.158341, 8.212554, 2.059717], [6.158341, 10.268403, 0.005775], [4.105813, 8.212232, 4.110446], [4.10549, 10.262962, 6.162975], [6.158341, 8.212072, 6.162975], [6.158341, 10.262962, 4.110124], [4.105813, 8.212232, 8.215504], [4.10915, 10.262697, 10.265969], [6.158341, 8.212554, 10.266234], [6.158341, 10.262962, 8.215826], [8.219373, 0.002503, 0.005775], [8.207533, 2.056709, 2.059981], [10.251044, 0.002503, 2.070273], [10.251044, 2.067001, 0.005775], [8.200155, 0.002503, 4.121161], [8.211192, 2.056445, 6.162975], [10.267041, 0.002503, 6.162975], [10.261335, 2.056709, 4.113783], [8.200155, 0.002503, 8.204789], [8.207533, 2.056709, 10.265969], [10.251044, 0.002503, 10.255677], [10.261335, 2.056709, 8.212167], [8.200155, 4.117889, 0.005775], [8.211192, 6.159703, 2.059717], [10.261335, 4.110511, 2.059981], [10.267041, 6.159703, 0.005775], [8.21087, 4.107174, 4.110446], [8.21071, 6.159703, 6.162975], [10.2616, 4.106852, 6.162975], [10.2616, 6.159703, 4.110124], [8.21087, 4.107174, 8.215504], [8.211192, 6.159703, 10.266234], [10.261335, 4.110511, 10.265969], [10.2616, 6.159703, 8.215826], [8.200155, 8.201517, 0.005775], [8.207533, 10.262697, 2.059981], [10.261335, 8.208895, 2.059981], [10.251044, 10.252405, 0.005775], [8.21087, 8.212232, 4.110446], [8.211192, 10.262962, 6.162975], [10.2616, 8.212554, 6.162975], [10.261335, 10.262697, 4.113783], [8.21087, 8.212232, 8.215504], [8.207533, 10.262697, 10.265969], [10.261335, 8.208895, 10.265969], [10.261335, 10.262697, 8.212167]]}}, {"cell": "clean Σ5(210) tilt boundary", "dft_version": "0.2.0", "k_mesh": [4, 4, 2], "energy_eV": -669141.2362920506, "stress_GPa": [[1.3057, 0.0132, -0.051], [0.0132, 1.2014, -0.0034], [-0.051, -0.0034, -0.1308]], "total_site_moment_bohr_magnetons": 0.0, "start_made_by": "relaxation in the learned potential PET-OMat", "start_angstrom": {"symbols": ["Ag", "Ag", "Ag", "Ag", "Ag", "Ag", "Ag", "Ag", "Ag", "Ag", "Ag", "Ag", "Ag", "Ag", "Ag", "Ag", "Ag", "Ag", "Ag", "Ag", "Ag", "Ag", "Ag", "Ag", "Ag", "Ag", "Ag", "Ag", "Ag", "Ag", "Ag", "Ag", "Ag", "Ag", "Ag", "Ag", "Ag", "Ag", "Ag", "Ag", "Ag", "Ag", "Ag", "Ag", "Ag", "Ag", "Ag", "Ag", "Ag", "Ag", "Ag", "Ag", "Ag", "Ag", "Ag", "Ag", "Ag", "Ag", "Ag", "Ag", "Ag", "Ag", "Ag", "Ag", "Ag", "Ag", "Ag", "Ag", "Ag", "Ag", "Ag", "Ag", "Ag", "Ag", "Ag", "Ag", "Ag", "Ag", "Ag", "Ag", "Ag", "Ag", "Ag", "Ag", "Ag", "Ag", "Ag", "Ag"], "cell": [[8.2096, 0.0, 0.0], [0.0, 9.178612, 0.0], [-2.086607, -0.99435, 21.018016]], "positions": [[4.089024, 8.256293, 16.627989], [6.142003, 0.903099, 17.234686], [4.088238, 2.681106, 18.264628], [4.086568, -0.025591, 19.234458], [6.138613, 1.785437, 20.091038], [6.138216, -0.969937, 21.029287], [2.067226, 1.858345, 0.949521], [4.119271, 3.669373, 1.806101], [4.117601, 0.962676, 2.775931], [2.063837, 2.740683, 3.805873], [2.064415, -0.023205, 4.41257], [4.09485, 1.889257, 15.314004], [6.152598, 3.696164, 14.006377], [2.047159, 0.931087, 13.394127], [4.10083, 2.707846, 12.372194], [4.102263, 0.012988, 11.399989], [2.05052, 1.821891, 10.520279], [4.103576, 3.630794, 9.64057], [4.10501, 0.935936, 8.668365], [6.158681, 2.712695, 7.646432], [2.053241, -0.052382, 7.034182], [4.11099, 1.754525, 5.726555], [6.141424, 3.666987, 16.627989], [-0.015197, 5.492405, 17.234686], [6.140638, 7.270412, 18.264628], [6.138968, 4.563715, 19.234458], [-0.018587, 6.374743, 20.091038], [-0.018984, 3.619369, 21.029287], [4.119626, 6.447651, 0.949521], [6.171671, 8.258678, 1.806101], [6.170001, 5.551982, 2.775931], [4.116237, 7.329989, 3.805873], [4.116815, 4.566101, 4.41257], [6.14725, 6.478562, 15.314004], [-0.004602, 8.28547, 14.006377], [4.099559, 5.520393, 13.394127], [6.15323, 7.297152, 12.372194], [6.154663, 4.602294, 11.399989], [4.10292, 6.411197, 10.520279], [6.155976, 8.2201, 9.64057], [6.15741, 5.525242, 8.668365], [0.001481, 7.302001, 7.646432], [4.105641, 4.536924, 7.034182], [6.16339, 6.343831, 5.726555], [-0.015776, 8.256293, 16.627989], [2.037203, 0.903099, 17.234686], [-0.016562, 2.681106, 18.264628], [-0.018232, -0.025591, 19.234458], [2.033813, 1.785437, 20.091038], [2.033416, -0.969937, 21.029287], [6.172026, 1.858345, 0.949521], [0.014471, 3.669373, 1.806101], [0.012801, 0.962676, 2.775931], [6.168637, 2.740683, 3.805873], [6.169215, -0.023205, 4.41257], [-0.00995, 1.889257, 15.314004], [2.047798, 3.696164, 14.006377], [6.151959, 0.931087, 13.394127], [-0.00397, 2.707846, 12.372194], [-0.002537, 0.012988, 11.399989], [6.15532, 1.821891, 10.520279], [-0.001224, 3.630794, 9.64057], [0.00021, 0.935936, 8.668365], [2.053881, 2.712695, 7.646432], [6.158041, -0.052382, 7.034182], [0.00619, 1.754525, 5.726555], [2.036624, 3.666987, 16.627989], [4.089603, 5.492405, 17.234686], [2.035838, 7.270412, 18.264628], [2.034168, 4.563715, 19.234458], [4.086213, 6.374743, 20.091038], [4.085816, 3.619369, 21.029287], [0.014826, 6.447651, 0.949521], [2.066871, 8.258678, 1.806101], [2.065201, 5.551982, 2.775931], [0.011437, 7.329989, 3.805873], [0.012015, 4.566101, 4.41257], [2.04245, 6.478562, 15.314004], [4.100198, 8.28547, 14.006377], [-0.005241, 5.520393, 13.394127], [2.04843, 7.297152, 12.372194], [2.049863, 4.602294, 11.399989], [-0.00188, 6.411197, 10.520279], [2.051176, 8.2201, 9.64057], [2.05261, 5.525242, 8.668365], [4.106281, 7.302001, 7.646432], [0.000841, 4.536924, 7.034182], [2.05859, 6.343831, 5.726555]]}, "relaxed_by_dft_angstrom": {"symbols": ["Ag", "Ag", "Ag", "Ag", "Ag", "Ag", "Ag", "Ag", "Ag", "Ag", "Ag", "Ag", "Ag", "Ag", "Ag", "Ag", "Ag", "Ag", "Ag", "Ag", "Ag", "Ag", "Ag", "Ag", "Ag", "Ag", "Ag", "Ag", "Ag", "Ag", "Ag", "Ag", "Ag", "Ag", "Ag", "Ag", "Ag", "Ag", "Ag", "Ag", "Ag", "Ag", "Ag", "Ag", "Ag", "Ag", "Ag", "Ag", "Ag", "Ag", "Ag", "Ag", "Ag", "Ag", "Ag", "Ag", "Ag", "Ag", "Ag", "Ag", "Ag", "Ag", "Ag", "Ag", "Ag", "Ag", "Ag", "Ag", "Ag", "Ag", "Ag", "Ag", "Ag", "Ag", "Ag", "Ag", "Ag", "Ag", "Ag", "Ag", "Ag", "Ag", "Ag", "Ag", "Ag", "Ag", "Ag", "Ag"], "cell": [[8.2096, 0.0, 0.0], [0.0, 9.178612, 0.0], [-2.086607, -0.99435, 21.018016]], "positions": [[4.089024, 8.256293, 16.627989], [6.142003, 0.903099, 17.234686], [4.088238, 2.681106, 18.264628], [4.086568, -0.025591, 19.234458], [6.138613, 1.785437, 20.091038], [6.138216, -0.969937, 21.029287], [2.067226, 1.858345, 0.949521], [4.119271, 3.669373, 1.806101], [4.117601, 0.962676, 2.775931], [2.063837, 2.740683, 3.805873], [2.064415, -0.023205, 4.41257], [4.09485, 1.889257, 15.314004], [6.152598, 3.696164, 14.006377], [2.047159, 0.931087, 13.394127], [4.10083, 2.707846, 12.372194], [4.102263, 0.012988, 11.399989], [2.05052, 1.821891, 10.520279], [4.103576, 3.630794, 9.64057], [4.10501, 0.935936, 8.668365], [6.158681, 2.712695, 7.646432], [2.053241, -0.052382, 7.034182], [4.11099, 1.754525, 5.726555], [6.141424, 3.666987, 16.627989], [-0.015197, 5.492405, 17.234686], [6.140638, 7.270412, 18.264628], [6.138968, 4.563715, 19.234458], [-0.018587, 6.374743, 20.091038], [-0.018984, 3.619369, 21.029287], [4.119626, 6.447651, 0.949521], [6.171671, 8.258679, 1.806101], [6.170001, 5.551982, 2.775931], [4.116237, 7.329989, 3.805873], [4.116815, 4.566101, 4.41257], [6.14725, 6.478563, 15.314004], [-0.004602, 8.28547, 14.006377], [4.099559, 5.520393, 13.394127], [6.15323, 7.297152, 12.372194], [6.154663, 4.602294, 11.399989], [4.10292, 6.411197, 10.520279], [6.155976, 8.2201, 9.64057], [6.15741, 5.525242, 8.668365], [0.001481, 7.302001, 7.646432], [4.105641, 4.536924, 7.034182], [6.16339, 6.343831, 5.726555], [-0.015776, 8.256293, 16.627989], [2.037203, 0.903099, 17.234686], [-0.016562, 2.681106, 18.264628], [-0.018232, -0.025591, 19.234458], [2.033813, 1.785437, 20.091038], [2.033416, -0.969937, 21.029287], [6.172026, 1.858345, 0.949521], [0.014471, 3.669373, 1.806101], [0.012801, 0.962676, 2.775931], [6.168637, 2.740683, 3.805873], [6.169215, -0.023205, 4.41257], [-0.00995, 1.889257, 15.314004], [2.047798, 3.696164, 14.006377], [6.151959, 0.931087, 13.394127], [-0.00397, 2.707846, 12.372194], [-0.002537, 0.012988, 11.399989], [6.15532, 1.821891, 10.520279], [-0.001224, 3.630794, 9.64057], [0.00021, 0.935936, 8.668365], [2.053881, 2.712695, 7.646432], [6.158041, -0.052382, 7.034182], [0.00619, 1.754525, 5.726555], [2.036624, 3.666987, 16.627989], [4.089603, 5.492405, 17.234686], [2.035838, 7.270412, 18.264628], [2.034168, 4.563715, 19.234458], [4.086213, 6.374743, 20.091038], [4.085816, 3.619369, 21.029287], [0.014826, 6.447651, 0.949521], [2.066871, 8.258679, 1.806101], [2.065201, 5.551982, 2.775931], [0.011437, 7.329989, 3.805873], [0.012015, 4.566101, 4.41257], [2.04245, 6.478563, 15.314004], [4.100198, 8.28547, 14.006377], [-0.005241, 5.520393, 13.394127], [2.04843, 7.297152, 12.372194], [2.049863, 4.602294, 11.399989], [-0.00188, 6.411197, 10.520279], [2.051176, 8.2201, 9.64057], [2.05261, 5.525242, 8.668365], [4.106281, 7.302001, 7.646432], [0.000841, 4.536924, 7.034182], [2.05859, 6.343831, 5.726555]]}}, {"cell": "Σ5(210) tilt boundary with one Sc", "site": "in place of one Ag, 0.4 Å from site 2, 15 neighbours at 2.85–3.78 Å and the next at 4.11", "energy_from_the_grain_eV": -0.18, "k_mesh": [4, 4, 2], "energy_eV": -663678.5743076638, "stress_GPa": [[1.1113, 0.0103, -0.0393], [0.0103, 0.8961, 0.2161], [-0.0393, 0.2161, -0.0805]], "total_site_moment_bohr_magnetons": 0.0, "start_made_by": "relaxation in the learned potential PET-OMat", "start_angstrom": {"symbols": ["Ag", "Ag", "Ag", "Ag", "Ag", "Ag", "Ag", "Ag", "Ag", "Sc", "Ag", "Ag", "Ag", "Ag", "Ag", "Ag", "Ag", "Ag", "Ag", "Ag", "Ag", "Ag", "Ag", "Ag", "Ag", "Ag", "Ag", "Ag", "Ag", "Ag", "Ag", "Ag", "Ag", "Ag", "Ag", "Ag", "Ag", "Ag", "Ag", "Ag", "Ag", "Ag", "Ag", "Ag", "Ag", "Ag", "Ag", "Ag", "Ag", "Ag", "Ag", "Ag", "Ag", "Ag", "Ag", "Ag", "Ag", "Ag", "Ag", "Ag", "Ag", "Ag", "Ag", "Ag", "Ag", "Ag", "Ag", "Ag", "Ag", "Ag", "Ag", "Ag", "Ag", "Ag", "Ag", "Ag", "Ag", "Ag", "Ag", "Ag", "Ag", "Ag", "Ag", "Ag", "Ag", "Ag", "Ag", "Ag"], "cell": [[8.2096, 0.0, 0.0], [0.0, 9.178612, 0.0], [-2.086607, -0.99435, 21.018016]], "positions": [[4.088967, 8.340751, 16.636522], [6.144069, 0.98794, 17.258093], [4.088544, 2.76821, 18.263642], [4.086868, 0.076536, 19.245982], [6.141439, 1.894065, 20.105858], [6.142001, -0.845698, 21.03417], [2.06609, 1.996372, 0.99841], [4.115646, 3.795228, 1.827409], [4.117895, 1.098416, 2.79365], [2.063837, 2.957636, 4.022795], [2.065246, 0.126579, 4.421682], [4.095063, 1.878838, 15.319177], [6.153153, 3.594542, 13.999527], [2.048057, 0.827854, 13.409086], [4.098535, 2.599185, 12.368534], [4.099387, -0.110143, 11.405858], [2.050356, 1.696038, 10.51754], [4.097099, 3.500643, 9.626123], [4.093858, 0.788779, 8.679261], [6.15831, 2.570165, 7.701196], [2.050729, -0.231552, 7.021011], [4.159657, 1.667188, 5.756659], [6.139685, 3.746804, 16.619043], [-0.016101, 5.577061, 17.245312], [6.141748, 7.365698, 18.271567], [6.149875, 4.660948, 19.223484], [-0.01806, 6.48681, 20.096601], [-0.019044, 3.727386, 21.036017], [4.099999, 6.569444, 0.934842], [6.171475, 8.390973, 1.782931], [6.170262, 5.715499, 2.695108], [4.102719, 7.48417, 3.794796], [4.2231, 4.768335, 4.402485], [6.144043, 6.471309, 15.322052], [-0.00607, 8.186526, 14.010394], [4.098747, 5.41628, 13.411388], [6.152635, 7.181165, 12.377923], [6.154841, 4.482582, 11.390479], [4.102345, 6.27633, 10.524012], [6.155038, 8.078885, 9.651236], [6.156613, 5.377865, 8.644673], [0.008666, 7.140715, 7.675302], [4.097399, 4.359179, 6.991992], [6.164828, 6.423157, 5.741125], [-0.016508, 8.338174, 16.629929], [2.034723, 0.988107, 17.256964], [-0.016155, 2.774025, 18.269049], [-0.017429, 0.078876, 19.24095], [2.031868, 1.894185, 20.106927], [2.029716, -0.846263, 21.034537], [6.171393, 1.987673, 0.962584], [0.017333, 3.795413, 1.826921], [0.012941, 1.097772, 2.793626], [6.170127, 2.839125, 3.852952], [6.16831, 0.055366, 4.419376], [-0.00998, 1.880497, 15.320838], [2.046405, 3.594088, 14.003066], [6.15111, 0.828979, 13.406147], [-0.00217, 2.597626, 12.367393], [0.000812, -0.10998, 11.402664], [6.154813, 1.692923, 10.53052], [0.004923, 3.501579, 9.62552], [0.00979, 0.789475, 8.6788], [2.054044, 2.541702, 7.597976], [6.15791, -0.190617, 7.054039], [-0.038752, 1.665709, 5.756559], [2.037174, 3.747246, 16.621855], [4.089493, 5.575451, 17.257341], [2.0345, 7.36562, 18.271606], [2.025425, 4.661304, 19.224577], [4.087461, 6.479084, 20.092392], [4.086236, 3.734709, 20.999833], [0.033784, 6.569452, 0.935208], [2.066517, 8.403607, 1.807785], [2.066201, 5.68159, 2.792731], [0.025702, 7.485666, 3.795795], [-0.093978, 4.769822, 4.401265], [2.044951, 6.472649, 15.323069], [4.100557, 8.183878, 14.015415], [-0.005304, 5.418183, 13.413954], [2.048855, 7.184427, 12.377886], [2.048904, 4.482836, 11.394454], [-0.000959, 6.276883, 10.523773], [2.051814, 8.079073, 9.640208], [2.051712, 5.368809, 8.656628], [4.097305, 7.142244, 7.672342], [0.007638, 4.358787, 6.990599], [2.059458, 6.220861, 5.728856]]}, "relaxed_by_dft_angstrom": {"symbols": ["Ag", "Ag", "Ag", "Ag", "Ag", "Ag", "Ag", "Ag", "Ag", "Sc", "Ag", "Ag", "Ag", "Ag", "Ag", "Ag", "Ag", "Ag", "Ag", "Ag", "Ag", "Ag", "Ag", "Ag", "Ag", "Ag", "Ag", "Ag", "Ag", "Ag", "Ag", "Ag", "Ag", "Ag", "Ag", "Ag", "Ag", "Ag", "Ag", "Ag", "Ag", "Ag", "Ag", "Ag", "Ag", "Ag", "Ag", "Ag", "Ag", "Ag", "Ag", "Ag", "Ag", "Ag", "Ag", "Ag", "Ag", "Ag", "Ag", "Ag", "Ag", "Ag", "Ag", "Ag", "Ag", "Ag", "Ag", "Ag", "Ag", "Ag", "Ag", "Ag", "Ag", "Ag", "Ag", "Ag", "Ag", "Ag", "Ag", "Ag", "Ag", "Ag", "Ag", "Ag", "Ag", "Ag", "Ag", "Ag"], "cell": [[8.2096, 0.0, 0.0], [0.0, 9.178612, 0.0], [-2.086607, -0.99435, 21.018016]], "positions": [[4.086422, 8.338941, 16.625825], [6.143228, 0.984198, 17.240926], [4.089147, 2.767583, 18.25696], [4.086806, 0.07567, 19.239351], [6.142112, 1.894198, 20.100118], [6.14333, -0.840255, 21.030463], [2.067818, 2.004683, 1.005662], [4.108737, 3.797174, 1.829962], [4.11267, 1.108408, 2.800572], [2.064406, 2.973053, 4.11316], [2.064379, 0.120267, 4.420707], [4.095132, 1.865611, 15.316404], [6.154776, 3.583383, 14.000119], [2.047586, 0.814531, 13.425251], [4.098531, 2.592545, 12.372427], [4.097176, -0.108326, 11.407478], [2.051057, 1.698385, 10.519589], [4.096322, 3.504347, 9.626276], [4.094345, 0.790609, 8.682227], [6.157817, 2.582106, 7.705985], [2.050642, -0.23097, 7.015273], [4.174161, 1.651029, 5.775875], [6.138735, 3.747588, 16.612688], [-0.015559, 5.574287, 17.231503], [6.140472, 7.365519, 18.260055], [6.147229, 4.662608, 19.221181], [-0.01864, 6.495034, 20.085871], [-0.019256, 3.732534, 21.031391], [4.097403, 6.573899, 0.929801], [6.171494, 8.399857, 1.778439], [6.169822, 5.726319, 2.678478], [4.105264, 7.492384, 3.794366], [4.240906, 4.785396, 4.398942], [6.143476, 6.453973, 15.317872], [-0.004998, 8.168397, 14.012248], [4.10019, 5.402394, 13.419655], [6.153676, 7.175062, 12.379601], [6.155046, 4.479781, 11.386324], [4.102639, 6.276486, 10.529289], [6.155286, 8.078988, 9.658159], [6.155788, 5.377904, 8.637017], [0.009521, 7.146574, 7.67785], [4.083738, 4.358315, 6.977906], [6.166333, 6.432, 5.751931], [-0.015218, 8.339245, 16.624529], [2.033788, 0.984172, 17.245389], [-0.019355, 2.778661, 18.263156], [-0.01778, 0.083582, 19.238629], [2.031171, 1.8953, 20.097967], [2.028505, -0.840168, 21.032507], [6.171151, 1.991859, 0.963167], [0.024297, 3.796678, 1.829845], [0.0177, 1.107773, 2.799087], [6.169312, 2.840125, 3.86294], [6.169908, 0.052718, 4.4194], [-0.011359, 1.869316, 15.318173], [2.047123, 3.582246, 14.005157], [6.153833, 0.815052, 13.419344], [-0.000825, 2.592172, 12.36889], [0.001569, -0.109285, 11.406777], [6.154218, 1.695146, 10.534774], [0.006087, 3.505487, 9.62639], [0.009042, 0.79191, 8.684586], [2.052222, 2.542536, 7.591816], [6.159085, -0.184985, 7.05446], [-0.054519, 1.656239, 5.774862], [2.037388, 3.743809, 16.61716], [4.087731, 5.572884, 17.24717], [2.03448, 7.365021, 18.262248], [2.026921, 4.662525, 19.222301], [4.087253, 6.481929, 20.086888], [4.0867, 3.731545, 21.001753], [0.035984, 6.573521, 0.930318], [2.065907, 8.399747, 1.804731], [2.065474, 5.682299, 2.799324], [0.025454, 7.491261, 3.796969], [-0.111608, 4.78457, 4.397612], [2.045043, 6.452935, 15.31685], [4.101978, 8.169642, 14.012896], [-0.002956, 5.403112, 13.416748], [2.048661, 7.179468, 12.377538], [2.049263, 4.479784, 11.392667], [-0.002081, 6.277284, 10.527305], [2.051589, 8.081859, 9.643383], [2.052466, 5.371744, 8.656726], [4.09704, 7.14674, 7.676893], [0.019579, 4.361136, 6.978599], [2.060833, 6.250249, 5.720754]]}}, {"cell": "Σ5(210) tilt boundary with one Sc", "site": "in place of one Ag, 0.3 Å from site 2, 11 neighbours at 2.85–3.18 Å and the next at 3.58", "energy_from_the_grain_eV": -0.167, "k_mesh": [4, 4, 2], "energy_eV": -663678.5611865704, "stress_GPa": [[1.1292, 0.0084, -0.0406], [0.0084, 0.9513, -0.2031], [-0.0406, -0.2031, -0.1452]], "total_site_moment_bohr_magnetons": 0.0, "start_made_by": "relaxation in the learned potential PET-OMat", "start_angstrom": {"symbols": ["Ag", "Ag", "Ag", "Ag", "Ag", "Ag", "Ag", "Ag", "Ag", "Ag", "Ag", "Ag", "Ag", "Ag", "Ag", "Ag", "Ag", "Ag", "Ag", "Ag", "Ag", "Ag", "Ag", "Ag", "Ag", "Ag", "Ag", "Ag", "Ag", "Ag", "Ag", "Ag", "Ag", "Ag", "Ag", "Ag", "Ag", "Ag", "Ag", "Ag", "Ag", "Ag", "Ag", "Ag", "Ag", "Ag", "Ag", "Ag", "Ag", "Ag", "Ag", "Ag", "Ag", "Ag", "Ag", "Ag", "Ag", "Sc", "Ag", "Ag", "Ag", "Ag", "Ag", "Ag", "Ag", "Ag", "Ag", "Ag", "Ag", "Ag", "Ag", "Ag", "Ag", "Ag", "Ag", "Ag", "Ag", "Ag", "Ag", "Ag", "Ag", "Ag", "Ag", "Ag", "Ag", "Ag", "Ag", "Ag"], "cell": [[8.2096, 0.0, 0.0], [0.0, 9.178612, 0.0], [-2.086607, -0.99435, 21.018016]], "positions": [[4.089299, 8.385167, 16.60959], [6.145136, 1.021682, 17.186422], [4.096703, 2.783029, 18.273124], [4.094877, 0.068213, 19.233111], [6.141538, 1.875287, 20.086723], [6.140726, -0.8814, 21.032526], [2.067662, 1.939485, 0.954762], [4.120131, 3.744814, 1.8095], [4.120023, 1.03187, 2.778751], [2.065678, 2.802738, 3.8233], [2.065551, 0.036331, 4.413279], [4.058228, 1.930033, 15.32745], [6.152424, 3.581922, 14.010765], [2.048331, 0.852957, 13.417101], [4.094232, 2.610455, 12.377962], [4.09607, -0.091679, 11.412601], [2.048255, 1.720234, 10.526351], [4.106543, 3.531785, 9.639672], [4.103349, 0.845214, 8.676875], [6.155816, 2.626816, 7.658364], [2.048285, -0.127993, 7.029085], [4.108838, 1.736379, 5.735283], [6.142724, 3.788313, 16.621004], [-0.026868, 5.60669, 17.264501], [6.142861, 7.386664, 18.262775], [6.141945, 4.661905, 19.235258], [-0.016906, 6.471089, 20.095526], [-0.018576, 3.708247, 21.033513], [4.121325, 6.530542, 0.957813], [6.17334, 8.334292, 1.80929], [6.171903, 5.61935, 2.78022], [4.119295, 7.392893, 3.821344], [4.116475, 4.627082, 4.417798], [6.14832, 6.572153, 15.316814], [0.080451, 8.134661, 14.002727], [4.102596, 5.39939, 13.40035], [6.150608, 7.18552, 12.391293], [6.152806, 4.484004, 11.399053], [4.116182, 6.310337, 10.514479], [6.152516, 8.131536, 9.647789], [6.154292, 5.43398, 8.669212], [-0.00542, 7.218859, 7.653531], [4.10038, 4.452011, 7.03577], [6.162947, 6.321296, 5.731623], [-0.011113, 8.382311, 16.608907], [2.03849, 1.009615, 17.279285], [-0.020191, 2.783246, 18.272158], [-0.020588, 0.068297, 19.232221], [2.036415, 1.876434, 20.099643], [2.035346, -0.882192, 21.029915], [6.174272, 1.940695, 0.954435], [0.016092, 3.743748, 1.808937], [0.013995, 1.031982, 2.779624], [6.170038, 2.803728, 3.825519], [6.17021, 0.039802, 4.417095], [0.027684, 1.927769, 15.326248], [2.043824, 3.626087, 14.012335], [6.149354, 0.762978, 13.517091], [-0.001197, 2.607635, 12.377346], [-0.000828, -0.091796, 11.410933], [6.151907, 1.707567, 10.561051], [-0.009583, 3.53138, 9.63908], [-0.005028, 0.844313, 8.677532], [2.050815, 2.626235, 7.669219], [6.154593, -0.134944, 7.037208], [0.006484, 1.735987, 5.735339], [2.038908, 3.777744, 16.645943], [4.104704, 5.608068, 17.261543], [2.038168, 7.373037, 18.257761], [2.038115, 4.663527, 19.247951], [4.090555, 6.47163, 20.094846], [4.090415, 3.708526, 21.033621], [0.016263, 6.528961, 0.956349], [2.068185, 8.33316, 1.809055], [2.066752, 5.620846, 2.781091], [0.011408, 7.392614, 3.821969], [0.014546, 4.62702, 4.418037], [2.041336, 6.411146, 15.339832], [4.011633, 8.130497, 14.003809], [-0.011878, 5.402136, 13.396107], [2.046967, 7.165118, 12.313691], [2.046607, 4.501541, 11.381273], [-0.019923, 6.311176, 10.513269], [2.049251, 8.122016, 9.615459], [2.049306, 5.436063, 8.668246], [4.107031, 7.21992, 7.653249], [-0.000466, 4.451795, 7.035642], [2.05846, 6.329741, 5.735697]]}, "relaxed_by_dft_angstrom": {"symbols": ["Ag", "Ag", "Ag", "Ag", "Ag", "Ag", "Ag", "Ag", "Ag", "Ag", "Ag", "Ag", "Ag", "Ag", "Ag", "Ag", "Ag", "Ag", "Ag", "Ag", "Ag", "Ag", "Ag", "Ag", "Ag", "Ag", "Ag", "Ag", "Ag", "Ag", "Ag", "Ag", "Ag", "Ag", "Ag", "Ag", "Ag", "Ag", "Ag", "Ag", "Ag", "Ag", "Ag", "Ag", "Ag", "Ag", "Ag", "Ag", "Ag", "Ag", "Ag", "Ag", "Ag", "Ag", "Ag", "Ag", "Ag", "Sc", "Ag", "Ag", "Ag", "Ag", "Ag", "Ag", "Ag", "Ag", "Ag", "Ag", "Ag", "Ag", "Ag", "Ag", "Ag", "Ag", "Ag", "Ag", "Ag", "Ag", "Ag", "Ag", "Ag", "Ag", "Ag", "Ag", "Ag", "Ag", "Ag", "Ag"], "cell": [[8.2096, 0.0, 0.0], [0.0, 9.178612, 0.0], [-2.086607, -0.99435, 21.018016]], "positions": [[4.106032, 8.389494, 16.596345], [6.143057, 1.02927, 17.177133], [4.096862, 2.782664, 18.276447], [4.094773, 0.063049, 19.23145], [6.140458, 1.870862, 20.087174], [6.140071, -0.883746, 21.030534], [2.067068, 1.939077, 0.962562], [4.120417, 3.744781, 1.808192], [4.119879, 1.038569, 2.781818], [2.065129, 2.816197, 3.838459], [2.067342, 0.049085, 4.413583], [4.036123, 1.945606, 15.34738], [6.151803, 3.585265, 14.013895], [2.048765, 0.854901, 13.423048], [4.099942, 2.602075, 12.385158], [4.097695, -0.093321, 11.417553], [2.047969, 1.716464, 10.521368], [4.109746, 3.523929, 9.639009], [4.105667, 0.840475, 8.670445], [6.155368, 2.626282, 7.659596], [2.047992, -0.124843, 7.023454], [4.113921, 1.756788, 5.731404], [6.142936, 3.79598, 16.61702], [-0.02617, 5.606157, 17.260891], [6.141362, 7.383502, 18.261077], [6.14104, 4.659417, 19.238532], [-0.015567, 6.469083, 20.094896], [-0.020425, 3.705879, 21.038443], [4.120863, 6.531326, 0.964389], [6.173283, 8.336719, 1.809132], [6.172217, 5.627952, 2.781413], [4.119954, 7.405512, 3.832814], [4.11911, 4.635373, 4.4154], [6.148347, 6.54115, 15.303369], [0.105683, 8.114518, 14.003009], [4.106587, 5.392064, 13.389954], [6.151998, 7.191679, 12.390497], [6.152375, 4.488652, 11.395674], [4.115876, 6.306341, 10.501465], [6.153575, 8.128326, 9.64522], [6.15412, 5.430632, 8.66009], [-0.004207, 7.22142, 7.638763], [4.103125, 4.452273, 7.027297], [6.164086, 6.334898, 5.725215], [-0.030359, 8.388748, 16.598829], [2.037402, 0.997255, 17.284681], [-0.022921, 2.781635, 18.276705], [-0.021739, 0.062899, 19.234023], [2.036397, 1.87124, 20.099719], [2.035819, -0.884508, 21.029276], [6.175038, 1.937752, 0.959222], [0.016432, 3.745005, 1.809991], [0.014607, 1.037566, 2.780008], [6.171493, 2.815747, 3.832335], [6.17013, 0.051364, 4.416316], [0.048858, 1.943134, 15.343228], [2.046264, 3.633193, 14.014947], [6.147532, 0.741712, 13.607128], [-0.006182, 2.600377, 12.385939], [-0.003757, -0.093252, 11.416347], [6.153041, 1.6949, 10.578161], [-0.011802, 3.524786, 9.640071], [-0.006775, 0.842869, 8.669395], [2.051413, 2.630653, 7.658845], [6.155827, -0.135166, 7.028822], [0.006267, 1.754172, 5.729693], [2.037817, 3.771759, 16.64997], [4.102149, 5.606317, 17.259306], [2.037451, 7.374945, 18.244266], [2.035776, 4.661629, 19.254517], [4.087627, 6.469477, 20.094906], [4.090961, 3.706349, 21.03799], [0.016552, 6.530388, 0.960093], [2.068395, 8.336131, 1.808815], [2.067146, 5.628597, 2.784081], [0.012112, 7.407369, 3.830973], [0.013494, 4.639406, 4.416193], [2.041816, 6.390308, 15.343342], [3.98714, 8.109377, 14.001074], [-0.012167, 5.395265, 13.390762], [2.045987, 7.152666, 12.290535], [2.047399, 4.489083, 11.371983], [-0.019562, 6.306242, 10.502272], [2.048596, 8.123499, 9.615035], [2.049628, 5.435382, 8.657669], [4.105778, 7.222724, 7.635818], [-0.004533, 4.449664, 7.026856], [2.05943, 6.340877, 5.729138]]}}, {"cell": "Σ5(210) tilt boundary with one Sc", "site": "in place of one Ag, 0.1 Å from site 3, 12 neighbours at 3.00–3.14 Å and the next at 3.99", "energy_from_the_grain_eV": -0.16, "k_mesh": [4, 4, 2], "energy_eV": -663678.5503465545, "stress_GPa": [[1.1175, 0.0138, -0.0457], [0.0138, 1.0675, -0.0245], [-0.0457, -0.0245, -0.4344]], "total_site_moment_bohr_magnetons": 0.0, "start_made_by": "relaxation in the learned potential PET-OMat", "start_angstrom": {"symbols": ["Ag", "Ag", "Ag", "Ag", "Ag", "Ag", "Ag", "Ag", "Ag", "Ag", "Ag", "Ag", "Ag", "Ag", "Ag", "Ag", "Ag", "Ag", "Ag", "Ag", "Ag", "Ag", "Ag", "Ag", "Ag", "Ag", "Ag", "Ag", "Ag", "Ag", "Ag", "Ag", "Ag", "Ag", "Ag", "Ag", "Ag", "Ag", "Ag", "Ag", "Ag", "Ag", "Ag", "Ag", "Ag", "Ag", "Ag", "Ag", "Ag", "Ag", "Ag", "Ag", "Ag", "Ag", "Ag", "Sc", "Ag", "Ag", "Ag", "Ag", "Ag", "Ag", "Ag", "Ag", "Ag", "Ag", "Ag", "Ag", "Ag", "Ag", "Ag", "Ag", "Ag", "Ag", "Ag", "Ag", "Ag", "Ag", "Ag", "Ag", "Ag", "Ag", "Ag", "Ag", "Ag", "Ag", "Ag", "Ag"], "cell": [[8.2096, 0.0, 0.0], [0.0, 9.178612, 0.0], [-2.086607, -0.99435, 21.018016]], "positions": [[4.088466, 8.25886, 16.633663], [6.121988, 0.902944, 17.281552], [4.088136, 2.689764, 18.307402], [4.087376, -0.035004, 19.262412], [6.139923, 1.792063, 20.114752], [6.142909, -0.969698, 21.04054], [2.066607, 1.859774, 0.958633], [4.119166, 3.672626, 1.818288], [4.117485, 0.96371, 2.783889], [2.063856, 2.743753, 3.810339], [2.063074, -0.019035, 4.418444], [4.096875, 1.87064, 15.319643], [6.120753, 3.693036, 14.008452], [2.063809, 0.929225, 13.359322], [4.101127, 2.710059, 12.343347], [4.103378, 0.001381, 11.37886], [2.048941, 1.826511, 10.503645], [4.103589, 3.635426, 9.637616], [4.104399, 0.940583, 8.665782], [6.159744, 2.717279, 7.640663], [2.054492, -0.050729, 7.037245], [4.111419, 1.754618, 5.729025], [6.107804, 3.668428, 16.639081], [-0.016364, 5.468083, 17.210201], [6.150621, 7.274916, 18.270397], [6.145533, 4.570987, 19.244253], [-0.018354, 6.380079, 20.092805], [-0.019005, 3.627317, 21.052228], [4.117587, 6.451116, 0.959385], [6.170734, 8.260168, 1.812051], [6.169784, 5.556193, 2.783713], [4.116405, 7.332991, 3.817004], [4.117541, 4.568106, 4.419949], [6.135787, 6.468677, 15.318516], [-0.003539, 8.295737, 14.010917], [4.099688, 5.542872, 13.367607], [6.163507, 7.298035, 12.377339], [6.159153, 4.606012, 11.403666], [4.103922, 6.410225, 10.521972], [6.165804, 8.21889, 9.640093], [6.160642, 5.526739, 8.673018], [0.000831, 7.304366, 7.644187], [4.105226, 4.543791, 7.039767], [6.160305, 6.345952, 5.732546], [-0.01612, 8.270901, 16.6328], [2.055908, 0.903449, 17.280446], [-0.016214, 2.686199, 18.276139], [-0.018456, -0.018951, 19.244039], [2.032717, 1.791911, 20.114713], [2.02822, -0.9697, 21.040657], [6.170699, 1.860133, 0.962546], [0.013361, 3.672448, 1.816292], [0.012404, 0.964469, 2.783794], [6.168247, 2.742239, 3.813767], [6.169241, -0.021478, 4.416962], [-0.010534, 1.949129, 15.324673], [2.080469, 3.691533, 14.010033], [6.13678, 0.929815, 13.360027], [-0.003539, 2.711316, 12.37146], [-0.002099, 0.019571, 11.401586], [6.157298, 1.826769, 10.503963], [-0.000373, 3.63643, 9.630821], [0.0004, 0.9371, 8.667268], [2.052299, 2.717071, 7.638039], [6.155878, -0.049891, 7.037092], [0.006442, 1.755532, 5.730547], [2.069844, 3.668932, 16.640418], [4.088616, 5.518721, 17.275882], [2.025127, 7.275427, 18.271639], [2.028175, 4.571275, 19.244577], [4.087056, 6.37481, 20.100704], [4.085074, 3.627411, 21.043514], [0.016088, 6.451201, 0.959466], [2.066419, 8.258814, 1.817246], [2.066344, 5.558413, 2.790409], [0.010722, 7.332621, 3.815317], [0.011105, 4.568131, 4.414165], [2.052135, 6.468222, 15.318805], [4.100382, 8.287761, 14.0077], [-0.005077, 5.49146, 13.433852], [2.039399, 7.298207, 12.376698], [2.045718, 4.605104, 11.404454], [-0.001046, 6.411352, 10.535294], [2.042339, 8.217688, 9.640055], [2.048127, 5.526765, 8.673168], [4.105678, 7.305216, 7.658652], [0.000324, 4.544377, 7.030871], [2.061539, 6.345934, 5.735093]]}, "relaxed_by_dft_angstrom": {"symbols": ["Ag", "Ag", "Ag", "Ag", "Ag", "Ag", "Ag", "Ag", "Ag", "Ag", "Ag", "Ag", "Ag", "Ag", "Ag", "Ag", "Ag", "Ag", "Ag", "Ag", "Ag", "Ag", "Ag", "Ag", "Ag", "Ag", "Ag", "Ag", "Ag", "Ag", "Ag", "Ag", "Ag", "Ag", "Ag", "Ag", "Ag", "Ag", "Ag", "Ag", "Ag", "Ag", "Ag", "Ag", "Ag", "Ag", "Ag", "Ag", "Ag", "Ag", "Ag", "Ag", "Ag", "Ag", "Ag", "Sc", "Ag", "Ag", "Ag", "Ag", "Ag", "Ag", "Ag", "Ag", "Ag", "Ag", "Ag", "Ag", "Ag", "Ag", "Ag", "Ag", "Ag", "Ag", "Ag", "Ag", "Ag", "Ag", "Ag", "Ag", "Ag", "Ag", "Ag", "Ag", "Ag", "Ag", "Ag", "Ag"], "cell": [[8.2096, 0.0, 0.0], [0.0, 9.178612, 0.0], [-2.086607, -0.99435, 21.018016]], "positions": [[4.088466, 8.25886, 16.633663], [6.121988, 0.902944, 17.281552], [4.088136, 2.689764, 18.307402], [4.087376, -0.035004, 19.262412], [6.139923, 1.792063, 20.114752], [6.142909, -0.969698, 21.04054], [2.066607, 1.859774, 0.958633], [4.119166, 3.672626, 1.818288], [4.117485, 0.96371, 2.783889], [2.063856, 2.743753, 3.810339], [2.063074, -0.019035, 4.418444], [4.096875, 1.87064, 15.319643], [6.120753, 3.693036, 14.008452], [2.063809, 0.929225, 13.359322], [4.101127, 2.710059, 12.343347], [4.103378, 0.001381, 11.37886], [2.048941, 1.826511, 10.503645], [4.103589, 3.635426, 9.637616], [4.104399, 0.940583, 8.665782], [6.159744, 2.717279, 7.640663], [2.054492, -0.050729, 7.037245], [4.111419, 1.754618, 5.729025], [6.107804, 3.668428, 16.639081], [-0.016364, 5.468083, 17.210201], [6.150621, 7.274916, 18.270397], [6.145533, 4.570987, 19.244253], [-0.018354, 6.380079, 20.092805], [-0.019005, 3.627317, 21.052228], [4.117587, 6.451116, 0.959385], [6.170734, 8.260168, 1.812051], [6.169784, 5.556193, 2.783713], [4.116405, 7.332991, 3.817004], [4.117541, 4.568106, 4.419949], [6.135787, 6.468677, 15.318516], [-0.003539, 8.295737, 14.010917], [4.099688, 5.542872, 13.367607], [6.163507, 7.298035, 12.377339], [6.159153, 4.606012, 11.403666], [4.103922, 6.410225, 10.521972], [6.165804, 8.21889, 9.640093], [6.160642, 5.526739, 8.673018], [0.000831, 7.304366, 7.644187], [4.105226, 4.543791, 7.039767], [6.160305, 6.345952, 5.732546], [-0.01612, 8.270901, 16.6328], [2.055908, 0.903449, 17.280446], [-0.016214, 2.686199, 18.276139], [-0.018456, -0.018951, 19.244039], [2.032717, 1.791911, 20.114713], [2.02822, -0.9697, 21.040657], [6.170699, 1.860133, 0.962546], [0.013361, 3.672448, 1.816292], [0.012404, 0.964469, 2.783794], [6.168247, 2.742239, 3.813767], [6.169241, -0.021478, 4.416962], [-0.010534, 1.949129, 15.324673], [2.080469, 3.691533, 14.010033], [6.13678, 0.929815, 13.360027], [-0.003539, 2.711316, 12.37146], [-0.002099, 0.019571, 11.401586], [6.157298, 1.826769, 10.503963], [-0.000373, 3.63643, 9.630821], [0.0004, 0.9371, 8.667268], [2.052299, 2.717071, 7.638039], [6.155878, -0.049891, 7.037092], [0.006442, 1.755532, 5.730547], [2.069844, 3.668932, 16.640418], [4.088616, 5.518721, 17.275882], [2.025127, 7.275427, 18.271639], [2.028175, 4.571275, 19.244577], [4.087056, 6.37481, 20.100704], [4.085074, 3.627411, 21.043514], [0.016088, 6.451201, 0.959466], [2.066419, 8.258814, 1.817246], [2.066344, 5.558413, 2.790409], [0.010722, 7.332621, 3.815317], [0.011105, 4.568131, 4.414165], [2.052135, 6.468222, 15.318805], [4.100382, 8.287761, 14.0077], [-0.005077, 5.49146, 13.433852], [2.039399, 7.298207, 12.376698], [2.045718, 4.605104, 11.404454], [-0.001046, 6.411352, 10.535294], [2.042339, 8.217688, 9.640055], [2.048127, 5.526765, 8.673168], [4.105678, 7.305216, 7.658652], [0.000324, 4.544377, 7.030871], [2.061539, 6.345934, 5.735093]]}}, {"cell": "clean Σ9(221) tilt boundary", "dft_version": "0.2.0", "k_mesh": [4, 4, 2], "energy_eV": -729973.9654584253, "stress_GPa": [[0.9094, 0.0, -0.0], [0.0, -0.1898, 0.0012], [-0.0, 0.0012, -0.1653]], "total_site_moment_bohr_magnetons": 0.0, "start_made_by": "relaxation in the learned potential PET-OMat", "start_angstrom": {"symbols": ["Ag", "Ag", "Ag", "Ag", "Ag", "Ag", "Ag", "Ag", "Ag", "Ag", "Ag", "Ag", "Ag", "Ag", "Ag", "Ag", "Ag", "Ag", "Ag", "Ag", "Ag", "Ag", "Ag", "Ag", "Ag", "Ag", "Ag", "Ag", "Ag", "Ag", "Ag", "Ag", "Ag", "Ag", "Ag", "Ag", "Ag", "Ag", "Ag", "Ag", "Ag", "Ag", "Ag", "Ag", "Ag", "Ag", "Ag", "Ag", "Ag", "Ag", "Ag", "Ag", "Ag", "Ag", "Ag", "Ag", "Ag", "Ag", "Ag", "Ag", "Ag", "Ag", "Ag", "Ag", "Ag", "Ag", "Ag", "Ag", "Ag", "Ag", "Ag", "Ag", "Ag", "Ag", "Ag", "Ag", "Ag", "Ag", "Ag", "Ag", "Ag", "Ag", "Ag", "Ag", "Ag", "Ag", "Ag", "Ag", "Ag", "Ag", "Ag", "Ag", "Ag", "Ag", "Ag", "Ag"], "cell": [[8.707596, 0.0, -0.0], [-0.0, 8.707596, -0.0], [0.0, -0.87076, 22.539511]], "positions": [[0.721107, 5.164327, 16.982692], [2.172373, 0.85327, 18.207372], [0.721107, 3.188183, 18.85959], [2.172373, 5.669962, 19.395938], [0.721107, -0.659623, 20.12996], [2.172373, 1.745143, 20.911504], [0.721107, 4.210205, 21.51801], [2.172373, 6.636723, 22.15543], [0.721107, 1.18628, 0.41057], [2.172373, 3.612797, 1.04799], [0.721107, 6.07786, 1.654497], [2.172373, 8.482626, 2.43604], [0.721107, 2.153041, 3.170062], [2.172373, 4.634819, 3.706411], [0.721107, 6.969732, 4.358628], [2.172373, 2.658675, 5.583309], [2.172373, 7.520952, 16.382705], [0.721107, 1.277627, 15.784224], [2.172373, 3.648886, 15.05628], [0.721107, 6.07953, 14.312937], [2.172373, -0.187838, 13.683051], [0.721107, 2.218915, 13.018023], [2.172373, 4.634779, 12.289835], [0.721107, 7.057175, 11.613167], [2.172373, 0.765828, 10.952833], [0.721107, 3.188224, 10.276165], [2.172373, 5.604088, 9.547977], [0.721107, 8.010841, 8.882949], [2.172373, 1.743473, 8.253064], [0.721107, 4.174116, 7.50972], [2.172373, 6.545376, 6.781776], [0.721107, 0.302051, 6.183296], [3.623639, 5.164327, 16.982692], [5.074905, 0.85327, 18.207372], [3.623639, 3.188183, 18.85959], [5.074905, 5.669962, 19.395938], [3.623639, -0.659623, 20.12996], [5.074905, 1.745143, 20.911504], [3.623639, 4.210205, 21.51801], [5.074905, 6.636723, 22.15543], [3.623639, 1.18628, 0.41057], [5.074905, 3.612797, 1.04799], [3.623639, 6.07786, 1.654497], [5.074905, 8.482626, 2.43604], [3.623639, 2.153041, 3.170062], [5.074905, 4.634819, 3.706411], [3.623639, 6.969732, 4.358628], [5.074905, 2.658675, 5.583309], [5.074905, 7.520952, 16.382705], [3.623639, 1.277627, 15.784224], [5.074905, 3.648886, 15.05628], [3.623639, 6.07953, 14.312937], [5.074905, -0.187838, 13.683051], [3.623639, 2.218915, 13.018023], [5.074905, 4.634779, 12.289835], [3.623639, 7.057175, 11.613167], [5.074905, 0.765828, 10.952833], [3.623639, 3.188224, 10.276165], [5.074905, 5.604088, 9.547977], [3.623639, 8.010841, 8.882949], [5.074905, 1.743473, 8.253064], [3.623639, 4.174116, 7.50972], [5.074905, 6.545376, 6.781776], [3.623639, 0.302051, 6.183296], [6.526171, 5.164327, 16.982692], [7.977437, 0.85327, 18.207372], [6.526171, 3.188183, 18.85959], [7.977437, 5.669962, 19.395938], [6.526171, -0.659623, 20.12996], [7.977437, 1.745143, 20.911504], [6.526171, 4.210205, 21.51801], [7.977437, 6.636723, 22.15543], [6.526171, 1.18628, 0.41057], [7.977437, 3.612797, 1.04799], [6.526171, 6.07786, 1.654497], [7.977437, 8.482626, 2.43604], [6.526171, 2.153041, 3.170062], [7.977437, 4.634819, 3.706411], [6.526171, 6.969732, 4.358628], [7.977437, 2.658675, 5.583309], [7.977437, 7.520952, 16.382705], [6.526171, 1.277627, 15.784224], [7.977437, 3.648886, 15.05628], [6.526171, 6.07953, 14.312937], [7.977437, -0.187838, 13.683051], [6.526171, 2.218915, 13.018023], [7.977437, 4.634779, 12.289835], [6.526171, 7.057175, 11.613167], [7.977437, 0.765828, 10.952833], [6.526171, 3.188224, 10.276165], [7.977437, 5.604088, 9.547977], [6.526171, 8.010841, 8.882949], [7.977437, 1.743473, 8.253064], [6.526171, 4.174116, 7.50972], [7.977437, 6.545376, 6.781776], [6.526171, 0.302051, 6.183296]]}, "relaxed_by_dft_angstrom": {"symbols": ["Ag", "Ag", "Ag", "Ag", "Ag", "Ag", "Ag", "Ag", "Ag", "Ag", "Ag", "Ag", "Ag", "Ag", "Ag", "Ag", "Ag", "Ag", "Ag", "Ag", "Ag", "Ag", "Ag", "Ag", "Ag", "Ag", "Ag", "Ag", "Ag", "Ag", "Ag", "Ag", "Ag", "Ag", "Ag", "Ag", "Ag", "Ag", "Ag", "Ag", "Ag", "Ag", "Ag", "Ag", "Ag", "Ag", "Ag", "Ag", "Ag", "Ag", "Ag", "Ag", "Ag", "Ag", "Ag", "Ag", "Ag", "Ag", "Ag", "Ag", "Ag", "Ag", "Ag", "Ag", "Ag", "Ag", "Ag", "Ag", "Ag", "Ag", "Ag", "Ag", "Ag", "Ag", "Ag", "Ag", "Ag", "Ag", "Ag", "Ag", "Ag", "Ag", "Ag", "Ag", "Ag", "Ag", "Ag", "Ag", "Ag", "Ag", "Ag", "Ag", "Ag", "Ag", "Ag", "Ag"], "cell": [[8.707596, 0.0, 0.0], [0.0, 8.707596, 0.0], [0.0, -0.87076, 22.539511]], "positions": [[0.721107, 5.164327, 16.982692], [2.172373, 0.85327, 18.207372], [0.721107, 3.188183, 18.85959], [2.172373, 5.669962, 19.395938], [0.721107, -0.659623, 20.12996], [2.172373, 1.745143, 20.911504], [0.721107, 4.210205, 21.51801], [2.172373, 6.636723, 22.15543], [0.721107, 1.18628, 0.41057], [2.172373, 3.612797, 1.04799], [0.721107, 6.07786, 1.654497], [2.172373, 8.482626, 2.43604], [0.721107, 2.153041, 3.170062], [2.172373, 4.634819, 3.706411], [0.721107, 6.969732, 4.358628], [2.172373, 2.658675, 5.583309], [2.172373, 7.520952, 16.382705], [0.721107, 1.277627, 15.784224], [2.172373, 3.648886, 15.05628], [0.721107, 6.07953, 14.312937], [2.172373, -0.187838, 13.683051], [0.721107, 2.218915, 13.018023], [2.172373, 4.634779, 12.289835], [0.721107, 7.057175, 11.613167], [2.172373, 0.765828, 10.952833], [0.721107, 3.188224, 10.276165], [2.172373, 5.604088, 9.547977], [0.721107, 8.010841, 8.882949], [2.172373, 1.743473, 8.253064], [0.721107, 4.174116, 7.50972], [2.172373, 6.545376, 6.781776], [0.721107, 0.302051, 6.183296], [3.623639, 5.164327, 16.982692], [5.074905, 0.85327, 18.207372], [3.623639, 3.188183, 18.85959], [5.074905, 5.669962, 19.395938], [3.623639, -0.659623, 20.12996], [5.074905, 1.745143, 20.911504], [3.623639, 4.210205, 21.51801], [5.074905, 6.636723, 22.15543], [3.623639, 1.18628, 0.41057], [5.074905, 3.612797, 1.04799], [3.623639, 6.07786, 1.654497], [5.074905, 8.482626, 2.43604], [3.623639, 2.153041, 3.170062], [5.074905, 4.634819, 3.706411], [3.623639, 6.969732, 4.358628], [5.074905, 2.658675, 5.583309], [5.074905, 7.520952, 16.382705], [3.623639, 1.277627, 15.784224], [5.074905, 3.648886, 15.05628], [3.623639, 6.07953, 14.312937], [5.074905, -0.187838, 13.683051], [3.623639, 2.218915, 13.018023], [5.074905, 4.634779, 12.289835], [3.623639, 7.057175, 11.613167], [5.074905, 0.765828, 10.952833], [3.623639, 3.188224, 10.276165], [5.074905, 5.604088, 9.547977], [3.623639, 8.010841, 8.882949], [5.074905, 1.743473, 8.253064], [3.623639, 4.174116, 7.50972], [5.074905, 6.545376, 6.781776], [3.623639, 0.302051, 6.183296], [6.526171, 5.164327, 16.982692], [7.977437, 0.85327, 18.207372], [6.526171, 3.188183, 18.85959], [7.977437, 5.669962, 19.395938], [6.526171, -0.659623, 20.12996], [7.977437, 1.745143, 20.911504], [6.526171, 4.210205, 21.51801], [7.977437, 6.636723, 22.15543], [6.526171, 1.18628, 0.41057], [7.977437, 3.612797, 1.04799], [6.526171, 6.07786, 1.654497], [7.977437, 8.482626, 2.43604], [6.526171, 2.153041, 3.170062], [7.977437, 4.634819, 3.706411], [6.526171, 6.969732, 4.358628], [7.977437, 2.658675, 5.583309], [7.977437, 7.520952, 16.382705], [6.526171, 1.277627, 15.784224], [7.977437, 3.648886, 15.05628], [6.526171, 6.07953, 14.312937], [7.977437, -0.187838, 13.683051], [6.526171, 2.218915, 13.018023], [7.977437, 4.634779, 12.289835], [6.526171, 7.057175, 11.613167], [7.977437, 0.765828, 10.952833], [6.526171, 3.188224, 10.276165], [7.977437, 5.604088, 9.547977], [6.526171, 8.010841, 8.882949], [7.977437, 1.743473, 8.253064], [6.526171, 4.174116, 7.50972], [7.977437, 6.545376, 6.781776], [6.526171, 0.302051, 6.183296]]}}, {"cell": "Σ9(221) tilt boundary with one Sc", "site": "in place of one Ag, 0.1 Å from site 10, with like sites only 2.90 Å apart, 12 neighbours at 2.85–2.97 Å and the next at 4.02", "energy_from_the_grain_eV": 0.027, "k_mesh": [4, 4, 2], "energy_eV": -724511.0955014529, "stress_GPa": [[0.6533, -0.0, -0.0], [-0.0, -0.3526, -0.0215], [-0.0, -0.0215, -0.3196]], "total_site_moment_bohr_magnetons": 0.0, "start_made_by": "relaxation in the learned potential PET-OMat", "start_angstrom": {"symbols": ["Ag", "Ag", "Ag", "Ag", "Ag", "Ag", "Ag", "Ag", "Ag", "Ag", "Ag", "Ag", "Ag", "Ag", "Ag", "Ag", "Ag", "Ag", "Ag", "Ag", "Ag", "Ag", "Ag", "Ag", "Ag", "Ag", "Ag", "Ag", "Ag", "Ag", "Ag", "Ag", "Ag", "Ag", "Ag", "Ag", "Ag", "Ag", "Ag", "Ag", "Ag", "Ag", "Ag", "Ag", "Ag", "Ag", "Ag", "Ag", "Ag", "Ag", "Ag", "Ag", "Ag", "Ag", "Ag", "Ag", "Ag", "Ag", "Ag", "Ag", "Ag", "Ag", "Ag", "Ag", "Ag", "Ag", "Ag", "Ag", "Ag", "Ag", "Ag", "Ag", "Ag", "Sc", "Ag", "Ag", "Ag", "Ag", "Ag", "Ag", "Ag", "Ag", "Ag", "Ag", "Ag", "Ag", "Ag", "Ag", "Ag", "Ag", "Ag", "Ag", "Ag", "Ag", "Ag", "Ag"], "cell": [[8.707596, 0.0, 0.0], [0.0, 8.707596, 0.0], [0.0, -0.87076, 22.539511]], "positions": [[0.720969, 5.153798, 16.982259], [2.173695, 0.858374, 18.209081], [0.720904, 3.189255, 18.866109], [2.175696, 5.683717, 19.380728], [0.721209, -0.659759, 20.128713], [2.166775, 1.746596, 20.915908], [0.722159, 4.212291, 21.522783], [2.181495, 6.624249, 22.147929], [0.727648, 1.17622, 0.407053], [2.177472, 3.613107, 1.053581], [0.728162, 6.098809, 1.667063], [2.185287, 8.501741, 2.438149], [0.726838, 2.136809, 3.205829], [2.164307, 4.642775, 3.705651], [0.727115, 7.001323, 4.361584], [2.181887, 2.683588, 5.604635], [2.17448, 7.515899, 16.391965], [0.724518, 1.273035, 15.782421], [2.17314, 3.644746, 15.05359], [0.723478, 6.077509, 14.317158], [2.173758, -0.188721, 13.688123], [0.722288, 2.21862, 13.017922], [2.174124, 4.63722, 12.293082], [0.721985, 7.060874, 11.620381], [2.173294, 0.768278, 10.95602], [0.721776, 3.194493, 10.281044], [2.172388, 5.613881, 9.556233], [0.721745, 8.014859, 8.88978], [2.172267, 1.749811, 8.260598], [0.719798, 4.186154, 7.518112], [2.173845, 6.552269, 6.781868], [0.727502, 0.312969, 6.19456], [3.624583, 5.153676, 16.975985], [5.075471, 0.858374, 18.209081], [3.624583, 3.191372, 18.866507], [5.07347, 5.683717, 19.380728], [3.624583, -0.651076, 20.135448], [5.082391, 1.746596, 20.915908], [3.624583, 4.204311, 21.512053], [5.067671, 6.624249, 22.147929], [3.624583, 1.183095, 0.405539], [5.071694, 3.613107, 1.053581], [3.624583, 6.08733, 1.658067], [5.06388, 8.501741, 2.438149], [3.624583, 2.171685, 3.187052], [5.084859, 4.642775, 3.705651], [3.624583, 6.975911, 4.359284], [5.067279, 2.683588, 5.604635], [5.074687, 7.515899, 16.391965], [3.624583, 1.273895, 15.784874], [5.076026, 3.644746, 15.05359], [3.624583, 6.079121, 14.315625], [5.075408, -0.188721, 13.688123], [3.624583, 2.218603, 13.017979], [5.075043, 4.63722, 12.293082], [3.624583, 7.062053, 11.617097], [5.075873, 0.768278, 10.95602], [3.624583, 3.192706, 10.279897], [5.076778, 5.613881, 9.556233], [3.624583, 8.018234, 8.879877], [5.076899, 1.749811, 8.260598], [3.624583, 4.190262, 7.529835], [5.075322, 6.552269, 6.781868], [3.624583, 0.316055, 6.17567], [6.528198, 5.153798, 16.982259], [7.978381, 0.851446, 18.194977], [6.528262, 3.189255, 18.866109], [7.978381, 5.674462, 19.392999], [6.527957, -0.659759, 20.128713], [7.978381, 1.741996, 20.911972], [6.527007, 4.212291, 21.522783], [7.978381, 6.628454, 22.156773], [6.521518, 1.17622, 0.407053], [7.978381, 3.612825, 1.113374], [6.521004, 6.098809, 1.667063], [7.978381, 8.498807, 2.434386], [6.522328, 2.136809, 3.205829], [7.978381, 4.661835, 3.768466], [6.522051, 7.001323, 4.361584], [7.978381, 2.659216, 5.599789], [7.978381, 7.512315, 16.379006], [6.524648, 1.273035, 15.782421], [7.978381, 3.644458, 15.053819], [6.525688, 6.077509, 14.317158], [7.978381, -0.187279, 13.685604], [6.526878, 2.21862, 13.017922], [7.978381, 4.637454, 12.293675], [6.527181, 7.060874, 11.620381], [7.978381, 0.769893, 10.955102], [6.52739, 3.194493, 10.281044], [7.978381, 5.611743, 9.555032], [6.527421, 8.014859, 8.88978], [7.978381, 1.749563, 8.259811], [6.529369, 4.186154, 7.518112], [7.978381, 6.554186, 6.78139], [6.521664, 0.312969, 6.19456]]}, "relaxed_by_dft_angstrom": {"symbols": ["Ag", "Ag", "Ag", "Ag", "Ag", "Ag", "Ag", "Ag", "Ag", "Ag", "Ag", "Ag", "Ag", "Ag", "Ag", "Ag", "Ag", "Ag", "Ag", "Ag", "Ag", "Ag", "Ag", "Ag", "Ag", "Ag", "Ag", "Ag", "Ag", "Ag", "Ag", "Ag", "Ag", "Ag", "Ag", "Ag", "Ag", "Ag", "Ag", "Ag", "Ag", "Ag", "Ag", "Ag", "Ag", "Ag", "Ag", "Ag", "Ag", "Ag", "Ag", "Ag", "Ag", "Ag", "Ag", "Ag", "Ag", "Ag", "Ag", "Ag", "Ag", "Ag", "Ag", "Ag", "Ag", "Ag", "Ag", "Ag", "Ag", "Ag", "Ag", "Ag", "Ag", "Sc", "Ag", "Ag", "Ag", "Ag", "Ag", "Ag", "Ag", "Ag", "Ag", "Ag", "Ag", "Ag", "Ag", "Ag", "Ag", "Ag", "Ag", "Ag", "Ag", "Ag", "Ag", "Ag"], "cell": [[8.707596, 0.0, 0.0], [0.0, 8.707596, 0.0], [0.0, -0.87076, 22.539511]], "positions": [[0.720969, 5.153798, 16.982259], [2.173695, 0.858374, 18.209081], [0.720904, 3.189255, 18.866109], [2.175696, 5.683717, 19.380728], [0.721209, -0.659759, 20.128713], [2.166775, 1.746596, 20.915908], [0.722159, 4.212291, 21.522783], [2.181495, 6.624249, 22.147929], [0.727648, 1.17622, 0.407053], [2.177472, 3.613107, 1.053581], [0.728162, 6.098809, 1.667063], [2.185287, 8.501741, 2.438149], [0.726838, 2.136809, 3.205829], [2.164307, 4.642775, 3.705651], [0.727115, 7.001323, 4.361584], [2.181887, 2.683588, 5.604635], [2.17448, 7.515899, 16.391965], [0.724518, 1.273035, 15.782421], [2.17314, 3.644746, 15.05359], [0.723478, 6.077509, 14.317158], [2.173758, -0.188721, 13.688123], [0.722288, 2.21862, 13.017922], [2.174124, 4.63722, 12.293082], [0.721985, 7.060874, 11.620381], [2.173294, 0.768278, 10.95602], [0.721776, 3.194493, 10.281044], [2.172388, 5.613881, 9.556233], [0.721745, 8.014859, 8.88978], [2.172267, 1.749811, 8.260598], [0.719798, 4.186154, 7.518112], [2.173845, 6.552269, 6.781868], [0.727502, 0.312969, 6.19456], [3.624583, 5.153676, 16.975985], [5.075471, 0.858374, 18.209081], [3.624583, 3.191372, 18.866507], [5.07347, 5.683717, 19.380728], [3.624583, -0.651076, 20.135448], [5.082391, 1.746596, 20.915908], [3.624583, 4.204311, 21.512053], [5.067671, 6.624249, 22.147929], [3.624583, 1.183095, 0.405539], [5.071694, 3.613107, 1.053581], [3.624583, 6.08733, 1.658067], [5.06388, 8.501741, 2.438149], [3.624583, 2.171685, 3.187052], [5.084859, 4.642775, 3.705651], [3.624583, 6.975911, 4.359284], [5.067279, 2.683588, 5.604635], [5.074687, 7.515899, 16.391965], [3.624583, 1.273895, 15.784874], [5.076026, 3.644746, 15.05359], [3.624583, 6.079121, 14.315625], [5.075408, -0.188721, 13.688123], [3.624583, 2.218603, 13.017979], [5.075043, 4.63722, 12.293082], [3.624583, 7.062053, 11.617097], [5.075873, 0.768278, 10.95602], [3.624583, 3.192706, 10.279897], [5.076778, 5.613881, 9.556233], [3.624583, 8.018234, 8.879877], [5.076899, 1.749811, 8.260598], [3.624583, 4.190262, 7.529835], [5.075322, 6.552269, 6.781868], [3.624583, 0.316055, 6.17567], [6.528198, 5.153798, 16.982259], [7.978381, 0.851446, 18.194977], [6.528262, 3.189255, 18.866109], [7.978381, 5.674462, 19.392999], [6.527957, -0.659759, 20.128713], [7.978381, 1.741996, 20.911972], [6.527007, 4.212291, 21.522783], [7.978381, 6.628454, 22.156773], [6.521518, 1.17622, 0.407053], [7.978381, 3.612825, 1.113374], [6.521004, 6.098809, 1.667063], [7.978381, 8.498807, 2.434386], [6.522328, 2.136809, 3.205829], [7.978381, 4.661835, 3.768466], [6.522051, 7.001323, 4.361584], [7.978381, 2.659216, 5.599789], [7.978381, 7.512315, 16.379006], [6.524648, 1.273035, 15.782421], [7.978381, 3.644458, 15.053819], [6.525688, 6.077509, 14.317158], [7.978381, -0.187279, 13.685604], [6.526878, 2.21862, 13.017922], [7.978381, 4.637454, 12.293675], [6.527181, 7.060874, 11.620381], [7.978381, 0.769893, 10.955102], [6.52739, 3.194493, 10.281044], [7.978381, 5.611743, 9.555032], [6.527421, 8.014859, 8.88978], [7.978381, 1.749563, 8.259811], [6.529369, 4.186154, 7.518112], [7.978381, 6.554186, 6.78139], [6.521664, 0.312969, 6.19456]]}}, {"cell": "Σ9(221) tilt boundary with one Sc", "site": "in place of one Ag, 0.3 Å from site 3, with like sites only 2.90 Å apart, 11 neighbours at 2.74–3.19 Å and the next at 3.71", "energy_from_the_grain_eV": 0.029, "k_mesh": [4, 4, 2], "energy_eV": -724511.0943853183, "stress_GPa": [[0.7327, -0.0, -0.0], [-0.0, -0.378, -0.0679], [-0.0, -0.0679, -0.1647]], "total_site_moment_bohr_magnetons": 0.0, "start_made_by": "relaxation in the learned potential PET-OMat", "start_angstrom": {"symbols": ["Ag", "Ag", "Ag", "Ag", "Ag", "Ag", "Ag", "Ag", "Ag", "Ag", "Ag", "Ag", "Ag", "Ag", "Ag", "Ag", "Ag", "Ag", "Ag", "Ag", "Ag", "Ag", "Ag", "Ag", "Ag", "Ag", "Ag", "Ag", "Ag", "Ag", "Ag", "Ag", "Ag", "Ag", "Ag", "Ag", "Ag", "Ag", "Ag", "Ag", "Ag", "Ag", "Ag", "Ag", "Ag", "Ag", "Ag", "Ag", "Ag", "Ag", "Ag", "Ag", "Ag", "Ag", "Ag", "Ag", "Ag", "Ag", "Ag", "Ag", "Ag", "Ag", "Ag", "Sc", "Ag", "Ag", "Ag", "Ag", "Ag", "Ag", "Ag", "Ag", "Ag", "Ag", "Ag", "Ag", "Ag", "Ag", "Ag", "Ag", "Ag", "Ag", "Ag", "Ag", "Ag", "Ag", "Ag", "Ag", "Ag", "Ag", "Ag", "Ag", "Ag", "Ag", "Ag", "Ag"], "cell": [[8.707596, 0.0, 0.0], [0.0, 8.707596, 0.0], [0.0, -0.87076, 22.539511]], "positions": [[0.722911, 5.158459, 16.988201], [2.17335, 0.839838, 18.216063], [0.722622, 3.17751, 18.86716], [2.172082, 5.659683, 19.398575], [0.720536, -0.672603, 20.140359], [2.173411, 1.718932, 20.917448], [0.717941, 4.195262, 21.519641], [2.172124, 6.626469, 22.161615], [0.726266, 1.154694, 0.444882], [2.172379, 3.581027, 1.022339], [0.718276, 6.073209, 1.647681], [2.194537, 8.457518, 2.503151], [0.715283, 2.098628, 3.215535], [2.143012, 4.587101, 3.616991], [0.73474, 6.939374, 4.386586], [2.140208, 2.767224, 5.612162], [2.173296, 7.521141, 16.381708], [0.722822, 1.285863, 15.797394], [2.174406, 3.656661, 15.053173], [0.722852, 6.091642, 14.321259], [2.173862, -0.167797, 13.687629], [0.723465, 2.23279, 13.022079], [2.174831, 4.65677, 12.291163], [0.722998, 7.08896, 11.62796], [2.174943, 0.789205, 10.944699], [0.722794, 3.213429, 10.292903], [2.177883, 5.650104, 9.569943], [0.725316, 8.045568, 8.877979], [2.18102, 1.757667, 8.224527], [0.710332, 4.212564, 7.572575], [2.175914, 6.588213, 6.800258], [0.714322, 0.341781, 6.152848], [3.624583, 5.162492, 16.987334], [5.075816, 0.839838, 18.216063], [3.624583, 3.174438, 18.856534], [5.077084, 5.659683, 19.398575], [3.624583, -0.67633, 20.137825], [5.075756, 1.718932, 20.917448], [3.624583, 4.196481, 21.501125], [5.077042, 6.626469, 22.161615], [3.624583, 1.158957, 0.442953], [5.076787, 3.581027, 1.022339], [3.624583, 6.055026, 1.621393], [5.054629, 8.457518, 2.503151], [3.624583, 2.126059, 3.23615], [5.106154, 4.587101, 3.616991], [3.624583, 6.804428, 4.360455], [5.108958, 2.767224, 5.612162], [5.07587, 7.521141, 16.381708], [3.624583, 1.286113, 15.791083], [5.07476, 3.656661, 15.053173], [3.624583, 6.090281, 14.318529], [5.075304, -0.167797, 13.687629], [3.624583, 2.235409, 13.010289], [5.074335, 4.65677, 12.291163], [3.624583, 7.089866, 11.624746], [5.074223, 0.789205, 10.944699], [3.624583, 3.212566, 10.2689], [5.071283, 5.650104, 9.569943], [3.624583, 8.06127, 8.839934], [5.068146, 1.757667, 8.224527], [3.624583, 4.220992, 7.53797], [5.073253, 6.588213, 6.800258], [3.624583, 0.366029, 5.921523], [6.526256, 5.158459, 16.988201], [7.978381, 0.846252, 18.219923], [6.526545, 3.17751, 18.86716], [7.978381, 5.661429, 19.398519], [6.528631, -0.672603, 20.140359], [7.978381, 1.724542, 20.930111], [6.531225, 4.195262, 21.519641], [7.978381, 6.625646, 22.161042], [6.5229, 1.154694, 0.444882], [7.978381, 3.576645, 1.066021], [6.53089, 6.073209, 1.647681], [7.978381, 8.444445, 2.4611], [6.533883, 2.098628, 3.215535], [7.978381, 4.62696, 3.689461], [6.514427, 6.939374, 4.386586], [7.978381, 2.722201, 5.622113], [7.978381, 7.519173, 16.394308], [6.526345, 1.285863, 15.797394], [7.978381, 3.654051, 15.059283], [6.526314, 6.091642, 14.321259], [7.978381, -0.169479, 13.699984], [6.525701, 2.23279, 13.022079], [7.978381, 4.657013, 12.307641], [6.526168, 7.08896, 11.62796], [7.978381, 0.786227, 10.958663], [6.526372, 3.213429, 10.292903], [7.978381, 5.651233, 9.584163], [6.52385, 8.045568, 8.877979], [7.978381, 1.762726, 8.272132], [6.538834, 4.212564, 7.572575], [7.978381, 6.571253, 6.802606], [6.534845, 0.341781, 6.152848]]}, "relaxed_by_dft_angstrom": {"symbols": ["Ag", "Ag", "Ag", "Ag", "Ag", "Ag", "Ag", "Ag", "Ag", "Ag", "Ag", "Ag", "Ag", "Ag", "Ag", "Ag", "Ag", "Ag", "Ag", "Ag", "Ag", "Ag", "Ag", "Ag", "Ag", "Ag", "Ag", "Ag", "Ag", "Ag", "Ag", "Ag", "Ag", "Ag", "Ag", "Ag", "Ag", "Ag", "Ag", "Ag", "Ag", "Ag", "Ag", "Ag", "Ag", "Ag", "Ag", "Ag", "Ag", "Ag", "Ag", "Ag", "Ag", "Ag", "Ag", "Ag", "Ag", "Ag", "Ag", "Ag", "Ag", "Ag", "Ag", "Sc", "Ag", "Ag", "Ag", "Ag", "Ag", "Ag", "Ag", "Ag", "Ag", "Ag", "Ag", "Ag", "Ag", "Ag", "Ag", "Ag", "Ag", "Ag", "Ag", "Ag", "Ag", "Ag", "Ag", "Ag", "Ag", "Ag", "Ag", "Ag", "Ag", "Ag", "Ag", "Ag"], "cell": [[8.707596, 0.0, 0.0], [0.0, 8.707596, 0.0], [0.0, -0.87076, 22.539511]], "positions": [[0.720902, 5.163269, 16.990633], [2.173106, 0.837767, 18.220303], [0.722934, 3.178651, 18.853899], [2.170312, 5.667279, 19.394512], [0.720231, -0.678313, 20.131543], [2.172453, 1.721089, 20.909901], [0.717983, 4.194796, 21.515139], [2.170512, 6.62526, 22.162806], [0.724888, 1.155001, 0.436149], [2.173252, 3.580224, 1.020002], [0.719031, 6.073063, 1.651027], [2.198353, 8.461215, 2.503047], [0.713583, 2.094663, 3.211323], [2.140295, 4.584774, 3.620325], [0.740744, 6.949048, 4.390024], [2.138734, 2.764096, 5.606296], [2.17314, 7.524796, 16.393342], [0.722794, 1.291292, 15.803594], [2.173502, 3.652812, 15.070691], [0.723811, 6.095897, 14.327933], [2.174404, -0.167918, 13.695217], [0.72347, 2.234181, 13.024186], [2.175622, 4.654639, 12.302428], [0.722438, 7.087435, 11.629627], [2.174742, 0.789317, 10.947473], [0.725057, 3.216205, 10.289835], [2.179854, 5.644669, 9.574399], [0.724346, 8.042453, 8.882718], [2.182566, 1.753444, 8.218919], [0.713925, 4.214703, 7.561746], [2.175076, 6.589912, 6.801576], [0.708858, 0.33851, 6.16538], [3.624583, 5.168241, 16.98988], [5.076061, 0.837767, 18.220303], [3.624583, 3.17407, 18.837286], [5.078854, 5.667279, 19.394512], [3.624583, -0.683843, 20.128573], [5.076713, 1.721089, 20.909901], [3.624583, 4.197693, 21.483081], [5.078654, 6.62526, 22.162806], [3.624583, 1.156976, 0.428038], [5.075914, 3.580224, 1.020002], [3.624583, 6.048118, 1.615747], [5.050813, 8.461215, 2.503047], [3.624583, 2.124519, 3.222763], [5.108871, 4.584774, 3.620325], [3.624583, 6.787059, 4.353326], [5.110432, 2.764096, 5.606296], [5.076026, 7.524796, 16.393342], [3.624583, 1.289919, 15.799563], [5.075664, 3.652812, 15.070691], [3.624583, 6.092111, 14.324355], [5.074762, -0.167918, 13.695217], [3.624583, 2.23812, 13.017778], [5.073544, 4.654639, 12.302428], [3.624583, 7.090547, 11.623849], [5.074425, 0.789317, 10.947473], [3.624583, 3.206588, 10.266797], [5.069312, 5.644669, 9.574399], [3.624583, 8.063156, 8.837419], [5.0666, 1.753444, 8.218919], [3.624583, 4.223645, 7.52619], [5.07409, 6.589912, 6.801576], [3.624583, 0.360736, 5.875646], [6.528264, 5.163269, 16.990633], [7.978381, 0.847317, 18.221733], [6.526233, 3.178651, 18.853899], [7.978381, 5.666189, 19.400287], [6.528935, -0.678313, 20.131543], [7.978381, 1.726287, 20.924562], [6.531183, 4.194796, 21.515139], [7.978381, 6.625424, 22.165639], [6.524278, 1.155001, 0.436149], [7.978381, 3.580064, 1.070039], [6.530135, 6.073063, 1.651027], [7.978381, 8.445854, 2.467052], [6.535583, 2.094663, 3.211323], [7.978381, 4.635756, 3.703568], [6.508422, 6.949048, 4.390024], [7.978381, 2.721377, 5.619866], [7.978381, 7.524375, 16.405364], [6.526372, 1.291292, 15.803594], [7.978381, 3.650206, 15.072667], [6.525355, 6.095897, 14.327933], [7.978381, -0.17017, 13.704978], [6.525696, 2.234181, 13.024186], [7.978381, 4.655641, 12.315506], [6.526728, 7.087435, 11.629627], [7.978381, 0.789937, 10.963345], [6.524109, 3.216205, 10.289835], [7.978381, 5.645857, 9.584335], [6.52482, 8.042453, 8.882718], [7.978381, 1.766625, 8.277042], [6.535241, 4.214703, 7.561746], [7.978381, 6.561316, 6.798524], [6.540309, 0.33851, 6.16538]]}}, {"cell": "Σ9(221) tilt boundary with one Sc", "site": "in place of one Ag, 0.0 Å from site 9, with like sites only 2.90 Å apart, 12 neighbours at 2.90–2.97 Å and the next at 3.99", "energy_from_the_grain_eV": 0.122, "k_mesh": [4, 4, 2], "energy_eV": -724511.000779399, "stress_GPa": [[0.632, -0.0, -0.0], [-0.0, -0.4462, 0.0418], [-0.0, 0.0418, -0.2837]], "total_site_moment_bohr_magnetons": 0.0, "start_made_by": "relaxation in the learned potential PET-OMat", "start_angstrom": {"symbols": ["Ag", "Ag", "Ag", "Ag", "Ag", "Ag", "Ag", "Ag", "Sc", "Ag", "Ag", "Ag", "Ag", "Ag", "Ag", "Ag", "Ag", "Ag", "Ag", "Ag", "Ag", "Ag", "Ag", "Ag", "Ag", "Ag", "Ag", "Ag", "Ag", "Ag", "Ag", "Ag", "Ag", "Ag", "Ag", "Ag", "Ag", "Ag", "Ag", "Ag", "Ag", "Ag", "Ag", "Ag", "Ag", "Ag", "Ag", "Ag", "Ag", "Ag", "Ag", "Ag", "Ag", "Ag", "Ag", "Ag", "Ag", "Ag", "Ag", "Ag", "Ag", "Ag", "Ag", "Ag", "Ag", "Ag", "Ag", "Ag", "Ag", "Ag", "Ag", "Ag", "Ag", "Ag", "Ag", "Ag", "Ag", "Ag", "Ag", "Ag", "Ag", "Ag", "Ag", "Ag", "Ag", "Ag", "Ag", "Ag", "Ag", "Ag", "Ag", "Ag", "Ag", "Ag", "Ag", "Ag"], "cell": [[8.707596, 0.0, 0.0], [0.0, 8.707596, 0.0], [0.0, -0.87076, 22.539511]], "positions": [[0.722051, 5.177314, 16.985966], [2.175649, 0.857296, 18.209328], [0.722051, 3.192944, 18.85216], [2.176318, 5.659486, 19.39624], [0.722051, -0.667814, 20.118138], [2.188326, 1.757071, 20.897696], [0.722051, 4.189584, 21.523383], [2.183723, 6.606064, 22.147233], [0.722051, 1.161866, 0.387555], [2.179998, 3.617476, 1.049845], [0.722051, 6.088518, 1.656568], [2.178067, 8.47304, 2.468936], [0.722051, 2.138532, 3.185975], [2.169076, 4.631236, 3.703049], [0.722051, 6.960241, 4.375755], [2.178236, 2.671264, 5.597688], [2.169946, 7.532539, 16.38535], [0.722051, 1.293043, 15.791674], [2.173586, 3.663204, 15.059794], [0.722051, 6.091041, 14.315404], [2.17242, -0.174345, 13.689106], [0.722051, 2.231151, 13.025051], [2.173232, 4.645366, 12.293037], [0.722051, 7.068178, 11.619174], [2.172855, 0.777864, 10.960879], [0.722051, 3.196914, 10.280935], [2.173259, 5.614053, 9.555079], [0.722051, 8.023183, 8.891639], [2.17454, 1.750284, 8.258806], [0.722051, 4.18163, 7.518712], [2.171005, 6.556699, 6.798852], [0.722051, 0.311964, 6.182666], [3.624529, 5.186601, 16.981418], [5.075849, 0.846961, 18.216077], [3.636801, 3.19498, 18.834039], [5.075849, 5.681746, 19.39662], [3.619784, -0.660073, 20.143226], [5.075849, 1.734998, 20.907086], [3.638216, 4.196508, 21.509715], [5.075849, 6.624958, 22.161002], [3.627298, 1.173991, 0.421159], [5.075849, 3.614579, 1.042357], [3.631315, 6.090009, 1.664556], [5.075849, 8.482852, 2.473301], [3.61657, 2.151704, 3.170721], [5.075849, 4.61801, 3.687581], [3.632777, 6.935625, 4.391261], [5.075849, 2.663105, 5.580427], [5.075849, 7.534284, 16.383696], [3.623731, 1.291095, 15.792603], [5.075849, 3.66153, 15.064478], [3.624043, 6.092904, 14.31351], [5.075849, -0.174138, 13.691693], [3.624132, 2.231086, 13.025721], [5.075849, 4.643419, 12.296079], [3.624393, 7.069762, 11.620353], [5.075849, 0.778021, 10.962259], [3.624384, 3.196639, 10.280924], [5.075849, 5.613497, 9.563624], [3.623958, 8.025357, 8.894439], [5.075849, 1.750793, 8.254081], [3.628098, 4.183492, 7.518431], [5.075849, 6.559057, 6.819228], [3.624511, 0.304832, 6.18023], [6.52717, 5.186601, 16.981418], [7.976049, 0.857296, 18.209328], [6.514898, 3.19498, 18.834039], [7.97538, 5.659486, 19.39624], [6.531914, -0.660073, 20.143226], [7.963373, 1.757071, 20.897696], [6.513482, 4.196508, 21.509715], [7.967975, 6.606064, 22.147233], [6.5244, 1.173991, 0.421159], [7.9717, 3.617476, 1.049845], [6.520383, 6.090009, 1.664556], [7.973631, 8.47304, 2.468936], [6.535128, 2.151704, 3.170721], [7.982623, 4.631236, 3.703049], [6.518921, 6.935625, 4.391261], [7.973462, 2.671264, 5.597688], [7.981752, 7.532539, 16.38535], [6.527967, 1.291095, 15.792603], [7.978112, 3.663204, 15.059794], [6.527655, 6.092904, 14.31351], [7.979278, -0.174345, 13.689106], [6.527566, 2.231086, 13.025721], [7.978466, 4.645366, 12.293037], [6.527305, 7.069762, 11.620353], [7.978843, 0.777864, 10.960879], [6.527314, 3.196639, 10.280924], [7.978439, 5.614053, 9.555079], [6.52774, 8.025357, 8.894439], [7.977158, 1.750284, 8.258806], [6.523601, 4.183492, 7.518431], [7.980693, 6.556699, 6.798852], [6.527188, 0.304832, 6.18023]]}, "relaxed_by_dft_angstrom": {"symbols": ["Ag", "Ag", "Ag", "Ag", "Ag", "Ag", "Ag", "Ag", "Sc", "Ag", "Ag", "Ag", "Ag", "Ag", "Ag", "Ag", "Ag", "Ag", "Ag", "Ag", "Ag", "Ag", "Ag", "Ag", "Ag", "Ag", "Ag", "Ag", "Ag", "Ag", "Ag", "Ag", "Ag", "Ag", "Ag", "Ag", "Ag", "Ag", "Ag", "Ag", "Ag", "Ag", "Ag", "Ag", "Ag", "Ag", "Ag", "Ag", "Ag", "Ag", "Ag", "Ag", "Ag", "Ag", "Ag", "Ag", "Ag", "Ag", "Ag", "Ag", "Ag", "Ag", "Ag", "Ag", "Ag", "Ag", "Ag", "Ag", "Ag", "Ag", "Ag", "Ag", "Ag", "Ag", "Ag", "Ag", "Ag", "Ag", "Ag", "Ag", "Ag", "Ag", "Ag", "Ag", "Ag", "Ag", "Ag", "Ag", "Ag", "Ag", "Ag", "Ag", "Ag", "Ag", "Ag", "Ag"], "cell": [[8.707596, 0.0, 0.0], [0.0, 8.707596, 0.0], [0.0, -0.87076, 22.539511]], "positions": [[0.722051, 5.177314, 16.985966], [2.175649, 0.857296, 18.209328], [0.722051, 3.192944, 18.85216], [2.176318, 5.659486, 19.39624], [0.722051, -0.667814, 20.118138], [2.188326, 1.757071, 20.897696], [0.722051, 4.189584, 21.523383], [2.183723, 6.606064, 22.147233], [0.722051, 1.161866, 0.387555], [2.179998, 3.617476, 1.049845], [0.722051, 6.088518, 1.656568], [2.178067, 8.47304, 2.468936], [0.722051, 2.138532, 3.185975], [2.169076, 4.631236, 3.703049], [0.722051, 6.960241, 4.375755], [2.178236, 2.671264, 5.597688], [2.169946, 7.532539, 16.38535], [0.722051, 1.293043, 15.791674], [2.173586, 3.663204, 15.059794], [0.722051, 6.091041, 14.315404], [2.17242, -0.174345, 13.689106], [0.722051, 2.231151, 13.025051], [2.173232, 4.645366, 12.293037], [0.722051, 7.068178, 11.619174], [2.172855, 0.777864, 10.960879], [0.722051, 3.196914, 10.280935], [2.173259, 5.614053, 9.555079], [0.722051, 8.023183, 8.891639], [2.17454, 1.750284, 8.258806], [0.722051, 4.18163, 7.518712], [2.171005, 6.556699, 6.798852], [0.722051, 0.311964, 6.182666], [3.624529, 5.186601, 16.981418], [5.075849, 0.846961, 18.216077], [3.636801, 3.19498, 18.834039], [5.075849, 5.681746, 19.39662], [3.619784, -0.660073, 20.143226], [5.075849, 1.734998, 20.907086], [3.638216, 4.196508, 21.509715], [5.075849, 6.624958, 22.161002], [3.627298, 1.173991, 0.421159], [5.075849, 3.614579, 1.042357], [3.631315, 6.090009, 1.664556], [5.075849, 8.482852, 2.473301], [3.61657, 2.151704, 3.170721], [5.075849, 4.61801, 3.687581], [3.632777, 6.935625, 4.391261], [5.075849, 2.663105, 5.580427], [5.075849, 7.534284, 16.383696], [3.623731, 1.291095, 15.792603], [5.075849, 3.66153, 15.064478], [3.624043, 6.092904, 14.31351], [5.075849, -0.174138, 13.691693], [3.624132, 2.231086, 13.025721], [5.075849, 4.643419, 12.296079], [3.624393, 7.069762, 11.620353], [5.075849, 0.778021, 10.962259], [3.624384, 3.196639, 10.280924], [5.075849, 5.613497, 9.563624], [3.623958, 8.025357, 8.894439], [5.075849, 1.750793, 8.254081], [3.628098, 4.183492, 7.518431], [5.075849, 6.559057, 6.819228], [3.624511, 0.304832, 6.18023], [6.52717, 5.186601, 16.981418], [7.976049, 0.857296, 18.209328], [6.514898, 3.19498, 18.834039], [7.97538, 5.659486, 19.39624], [6.531914, -0.660073, 20.143226], [7.963373, 1.757071, 20.897696], [6.513482, 4.196508, 21.509715], [7.967975, 6.606064, 22.147233], [6.5244, 1.173991, 0.421159], [7.9717, 3.617476, 1.049845], [6.520383, 6.090009, 1.664556], [7.973631, 8.47304, 2.468936], [6.535128, 2.151704, 3.170721], [7.982623, 4.631236, 3.703049], [6.518921, 6.935625, 4.391261], [7.973462, 2.671264, 5.597688], [7.981752, 7.532539, 16.38535], [6.527967, 1.291095, 15.792603], [7.978112, 3.663204, 15.059794], [6.527655, 6.092904, 14.31351], [7.979278, -0.174345, 13.689106], [6.527566, 2.231086, 13.025721], [7.978466, 4.645366, 12.293037], [6.527305, 7.069762, 11.620353], [7.978843, 0.777864, 10.960879], [6.527314, 3.196639, 10.280924], [7.978439, 5.614053, 9.555079], [6.52774, 8.025357, 8.894439], [7.977158, 1.750284, 8.258806], [6.523601, 4.183492, 7.518431], [7.980693, 6.556699, 6.798852], [6.527188, 0.304832, 6.18023]]}}, {"cell": "clean Σ5(100) twist boundary", "dft_version": "0.2.0", "k_mesh": [4, 4, 2], "energy_eV": -760389.0121489483, "stress_GPa": [[1.06, -0.0286, 0.0035], [-0.0286, 1.1029, 0.0017], [0.0035, 0.0017, 0.3469]], "total_site_moment_bohr_magnetons": 0.0, "start_made_by": "relaxation in the learned potential PET-OMat", "start_angstrom": {"symbols": ["Ag", "Ag", "Ag", "Ag", "Ag", "Ag", "Ag", "Ag", "Ag", "Ag", "Ag", "Ag", "Ag", "Ag", "Ag", "Ag", "Ag", "Ag", "Ag", "Ag", "Ag", "Ag", "Ag", "Ag", "Ag", "Ag", "Ag", "Ag", "Ag", "Ag", "Ag", "Ag", "Ag", "Ag", "Ag", "Ag", "Ag", "Ag", "Ag", "Ag", "Ag", "Ag", "Ag", "Ag", "Ag", "Ag", "Ag", "Ag", "Ag", "Ag", "Ag", "Ag", "Ag", "Ag", "Ag", "Ag", "Ag", "Ag", "Ag", "Ag", "Ag", "Ag", "Ag", "Ag", "Ag", "Ag", "Ag", "Ag", "Ag", "Ag", "Ag", "Ag", "Ag", "Ag", "Ag", "Ag", "Ag", "Ag", "Ag", "Ag", "Ag", "Ag", "Ag", "Ag", "Ag", "Ag", "Ag", "Ag", "Ag", "Ag", "Ag", "Ag", "Ag", "Ag", "Ag", "Ag", "Ag", "Ag", "Ag", "Ag"], "cell": [[8.707596, -2.902532, 0.0], [2.902532, 8.707596, 0.0], [2.322026, 1.161013, 21.199068]], "positions": [[11.021211, 4.079211, 16.88076], [5.206446, 4.1582, 17.155065], [5.296016, 6.994522, 17.153913], [2.237293, 1.16633, 17.154943], [11.03289, 1.100667, 17.155405], [12.455213, 5.500447, 19.139728], [6.668747, 5.534104, 19.210138], [9.589259, 2.657854, 19.149111], [3.795747, 2.606174, 19.139265], [3.732892, 5.552141, 19.139755], [-0.008127, 0.016319, 0.010571], [8.709951, 0.014754, 0.010355], [8.705249, 2.922838, 0.026208], [5.210651, 4.075877, 21.194002], [2.883923, 5.822948, 0.010787], [1.460686, 1.498269, 2.080482], [10.183007, 1.446574, 2.080454], [10.120153, 4.392542, 2.080945], [4.32664, 4.340861, 2.071099], [7.247153, 1.464612, 2.010072], [2.894688, 2.919504, 4.33945], [2.883009, 5.898048, 4.064805], [11.678606, 5.832385, 4.065267], [8.619883, 0.004194, 4.066297], [8.709453, 2.840515, 4.065145], [4.288993, 7.327638, 14.664679], [9.570921, -0.274099, 14.938984], [9.044216, 3.734495, 14.664339], [11.366513, 2.102775, 14.664801], [4.868726, 3.152712, 14.665831], [9.279566, 1.719918, 12.680479], [2.859581, 2.92118, 12.670633], [11.018485, 4.080808, 12.609606], [4.670999, 5.236505, 12.680016], [12.765568, 6.440314, 12.679989], [11.311748, 2.048092, 10.610105], [4.931215, 3.218429, 10.609889], [4.352328, 7.274881, 10.625742], [9.563571, -0.276166, 10.594468], [8.984685, 3.780286, 10.610321], [4.636334, 5.278797, 8.539731], [1.150331, 0.558401, 8.540221], [9.2449, 1.762211, 8.540194], [2.897414, 2.917907, 8.610604], [11.056318, 4.077535, 8.549577], [9.626907, -0.328923, 6.555531], [9.047174, 3.846004, 6.554378], [2.549387, 4.89594, 6.555409], [4.871683, 3.26422, 6.555871], [4.344979, 7.272814, 6.281226], [5.216147, 1.176679, 16.88076], [11.01151, 7.060732, 17.155065], [8.198548, 1.189458, 17.153913], [8.042357, 4.068862, 17.154943], [8.130358, 6.905731, 17.155405], [6.650149, 2.597915, 19.139728], [9.571279, -0.27096, 19.210138], [6.686728, 8.462918, 19.149111], [9.600811, 5.508705, 19.139265], [6.635424, -0.252923, 19.139755], [5.796937, 2.918851, 0.010571], [5.807419, 5.819818, 0.010355], [2.900185, 0.020306, 0.026208], [11.015715, 6.978409, 21.194002], [5.786455, 0.017884, 0.010787], [7.26575, 4.400801, 2.080482], [7.280476, 7.251638, 2.080454], [4.315089, 1.49001, 2.080945], [7.229172, -1.464203, 2.071099], [4.344621, 7.269675, 2.010072], [8.699752, 5.822036, 4.33945], [5.785541, 0.092984, 4.064805], [5.873543, 2.929853, 4.065267], [5.717351, 5.809258, 4.066297], [2.904389, -0.062016, 4.065145], [7.191525, 1.522574, 14.664679], [6.668389, 5.530965, 14.938984], [3.239152, 0.831964, 14.664339], [8.463981, 7.907839, 14.664801], [10.673789, 6.055243, 14.665831], [6.377034, 7.524982, 12.680479], [8.664645, 5.823712, 12.670633], [5.213421, 1.178276, 12.609606], [7.573531, -0.568559, 12.680016], [6.960504, 3.537782, 12.679989], [5.506684, -0.85444, 10.610105], [10.736278, 6.120961, 10.609889], [7.25486, 1.469817, 10.625742], [6.661039, 5.528898, 10.594468], [3.179621, 0.877754, 10.610321], [7.538866, -0.526266, 8.539731], [6.955395, 3.460933, 8.540221], [6.342368, 7.567275, 8.540194], [8.702478, 5.820439, 8.610604], [5.251254, 1.175003, 8.549577], [6.724375, 5.476141, 6.555531], [3.24211, 0.943472, 6.554378], [5.451919, -0.909124, 6.555409], [10.676747, 6.166752, 6.555871], [7.247511, 1.46775, 6.281226]]}, "relaxed_by_dft_angstrom": {"symbols": ["Ag", "Ag", "Ag", "Ag", "Ag", "Ag", "Ag", "Ag", "Ag", "Ag", "Ag", "Ag", "Ag", "Ag", "Ag", "Ag", "Ag", "Ag", "Ag", "Ag", "Ag", "Ag", "Ag", "Ag", "Ag", "Ag", "Ag", "Ag", "Ag", "Ag", "Ag", "Ag", "Ag", "Ag", "Ag", "Ag", "Ag", "Ag", "Ag", "Ag", "Ag", "Ag", "Ag", "Ag", "Ag", "Ag", "Ag", "Ag", "Ag", "Ag", "Ag", "Ag", "Ag", "Ag", "Ag", "Ag", "Ag", "Ag", "Ag", "Ag", "Ag", "Ag", "Ag", "Ag", "Ag", "Ag", "Ag", "Ag", "Ag", "Ag", "Ag", "Ag", "Ag", "Ag", "Ag", "Ag", "Ag", "Ag", "Ag", "Ag", "Ag", "Ag", "Ag", "Ag", "Ag", "Ag", "Ag", "Ag", "Ag", "Ag", "Ag", "Ag", "Ag", "Ag", "Ag", "Ag", "Ag", "Ag", "Ag", "Ag"], "cell": [[8.707596, -2.902532, 0.0], [2.902532, 8.707596, 0.0], [2.322026, 1.161013, 21.199068]], "positions": [[11.021211, 4.079211, 16.88076], [5.206446, 4.1582, 17.155065], [5.296016, 6.994522, 17.153913], [2.237293, 1.16633, 17.154943], [11.03289, 1.100667, 17.155405], [12.455213, 5.500447, 19.139728], [6.668747, 5.534104, 19.210138], [9.58926, 2.657854, 19.149111], [3.795747, 2.606173, 19.139265], [3.732892, 5.552141, 19.139755], [-0.008127, 0.016319, 0.010571], [8.709951, 0.014754, 0.010355], [8.705249, 2.922838, 0.026208], [5.210651, 4.075877, 21.194002], [2.883923, 5.822948, 0.010787], [1.460686, 1.498269, 2.080482], [10.183007, 1.446574, 2.080455], [10.120153, 4.392542, 2.080945], [4.32664, 4.340861, 2.071099], [7.247153, 1.464611, 2.010072], [2.894688, 2.919504, 4.33945], [2.883009, 5.898048, 4.064805], [11.678607, 5.832385, 4.065267], [8.619883, 0.004194, 4.066297], [8.709453, 2.840515, 4.065145], [4.288993, 7.327638, 14.664679], [9.570921, -0.274099, 14.938984], [9.044217, 3.734495, 14.664339], [11.366513, 2.102775, 14.664801], [4.868726, 3.152711, 14.665831], [9.279566, 1.719918, 12.680479], [2.859581, 2.92118, 12.670633], [11.018485, 4.080808, 12.609606], [4.670999, 5.236505, 12.680016], [12.765568, 6.440314, 12.679989], [11.311748, 2.048092, 10.610105], [4.931215, 3.218429, 10.609889], [4.352328, 7.274881, 10.625742], [9.563571, -0.276166, 10.594468], [8.984685, 3.780286, 10.610321], [4.636334, 5.278797, 8.539731], [1.150331, 0.558401, 8.540221], [9.2449, 1.762211, 8.540194], [2.897414, 2.917907, 8.610604], [11.056318, 4.077535, 8.549577], [9.626907, -0.328923, 6.555531], [9.047174, 3.846004, 6.554379], [2.549387, 4.89594, 6.555409], [4.871683, 3.26422, 6.555871], [4.344979, 7.272814, 6.281226], [5.216147, 1.176679, 16.88076], [11.01151, 7.060732, 17.155065], [8.198548, 1.189458, 17.153913], [8.042357, 4.068862, 17.154943], [8.130358, 6.905731, 17.155405], [6.650149, 2.597915, 19.139728], [9.571279, -0.27096, 19.210138], [6.686728, 8.462918, 19.149111], [9.600811, 5.508705, 19.139265], [6.635424, -0.252923, 19.139755], [5.796937, 2.918851, 0.010571], [5.807419, 5.819818, 0.010355], [2.900185, 0.020306, 0.026208], [11.015715, 6.978409, 21.194002], [5.786455, 0.017884, 0.010787], [7.26575, 4.400801, 2.080482], [7.280475, 7.251638, 2.080455], [4.315089, 1.49001, 2.080945], [7.229172, -1.464203, 2.071099], [4.344621, 7.269675, 2.010072], [8.699752, 5.822036, 4.33945], [5.785541, 0.092984, 4.064805], [5.873543, 2.929853, 4.065267], [5.717351, 5.809258, 4.066297], [2.904389, -0.062017, 4.065145], [7.191525, 1.522574, 14.664679], [6.668389, 5.530965, 14.938984], [3.239153, 0.831963, 14.664339], [8.463981, 7.907839, 14.664801], [10.67379, 6.055243, 14.665831], [6.377034, 7.524982, 12.680479], [8.664645, 5.823712, 12.670633], [5.213421, 1.178276, 12.609606], [7.573531, -0.568559, 12.680016], [6.960504, 3.537782, 12.679989], [5.506684, -0.85444, 10.610105], [10.736279, 6.120961, 10.609889], [7.25486, 1.469817, 10.625742], [6.661039, 5.528898, 10.594468], [3.179621, 0.877754, 10.610321], [7.538866, -0.526267, 8.539731], [6.955395, 3.460933, 8.540221], [6.342368, 7.567275, 8.540194], [8.702478, 5.820439, 8.610604], [5.251254, 1.175003, 8.549577], [6.724375, 5.476141, 6.555531], [3.24211, 0.943472, 6.554379], [5.451919, -0.909124, 6.555409], [10.676747, 6.166752, 6.555871], [7.247511, 1.46775, 6.281226]]}}, {"cell": "Σ5(100) twist boundary with one Sc", "site": "in place of one Ag, 0.0 Å from site 2, 12 neighbours at 3.01–3.03 Å and the next at 4.00", "energy_from_the_grain_eV": -0.151, "k_mesh": [4, 4, 2], "energy_eV": -754926.3193448894, "stress_GPa": [[0.9146, -0.0198, -0.0033], [-0.0198, 0.943, 0.0142], [-0.0033, 0.0142, 0.1311]], "total_site_moment_bohr_magnetons": 0.0, "start_made_by": "relaxation in the learned potential PET-OMat", "start_angstrom": {"symbols": ["Ag", "Ag", "Ag", "Ag", "Ag", "Ag", "Ag", "Ag", "Ag", "Ag", "Ag", "Ag", "Ag", "Ag", "Ag", "Ag", "Ag", "Ag", "Ag", "Ag", "Ag", "Ag", "Ag", "Ag", "Ag", "Ag", "Ag", "Ag", "Ag", "Ag", "Ag", "Ag", "Ag", "Ag", "Ag", "Ag", "Ag", "Ag", "Ag", "Ag", "Ag", "Ag", "Ag", "Ag", "Ag", "Ag", "Ag", "Ag", "Ag", "Ag", "Sc", "Ag", "Ag", "Ag", "Ag", "Ag", "Ag", "Ag", "Ag", "Ag", "Ag", "Ag", "Ag", "Ag", "Ag", "Ag", "Ag", "Ag", "Ag", "Ag", "Ag", "Ag", "Ag", "Ag", "Ag", "Ag", "Ag", "Ag", "Ag", "Ag", "Ag", "Ag", "Ag", "Ag", "Ag", "Ag", "Ag", "Ag", "Ag", "Ag", "Ag", "Ag", "Ag", "Ag", "Ag", "Ag", "Ag", "Ag", "Ag", "Ag"], "cell": [[8.707596, -2.902532, 0.0], [2.902532, 8.707596, 0.0], [2.322026, 1.161013, 21.199068]], "positions": [[11.023308, 4.085146, 16.887233], [5.219619, 4.202601, 17.1567], [5.313048, 7.051954, 17.146177], [2.206939, 1.188225, 17.161464], [11.081172, 1.099663, 17.153398], [12.449646, 5.513208, 19.145351], [6.670833, 5.544423, 19.220254], [9.602001, 2.66411, 19.155879], [3.796843, 2.622029, 19.159037], [3.740165, 5.572964, 19.144224], [-0.010354, 0.025384, 0.021508], [8.706922, 0.030766, 0.025686], [8.708279, 2.93211, 0.035381], [5.213252, 4.090281, 21.205406], [2.8804, 5.827095, 0.025777], [1.462424, 1.506944, 2.082417], [10.182682, 1.452124, 2.093241], [10.125746, 4.397559, 2.093084], [4.328377, 4.350182, 2.081405], [7.245079, 1.478497, 2.022426], [2.896394, 2.923532, 4.345035], [2.885164, 5.905022, 4.076038], [11.68147, 5.8424, 4.071834], [8.618025, 0.011269, 4.073111], [8.709191, 2.84776, 4.070738], [4.281473, 7.330419, 14.661973], [9.570065, -0.273984, 14.937438], [9.046361, 3.722306, 14.665009], [11.370763, 2.104422, 14.661497], [4.880035, 3.169243, 14.665463], [9.292142, 1.715807, 12.667842], [2.860681, 2.92179, 12.670664], [11.015809, 4.079436, 12.608768], [4.671781, 5.247541, 12.66902], [12.750293, 6.440307, 12.671321], [11.31907, 2.047147, 10.606028], [4.932013, 3.212712, 10.617873], [4.350487, 7.280754, 10.622658], [9.561975, -0.279207, 10.594482], [8.984683, 3.77042, 10.605844], [4.639172, 5.277318, 8.540729], [1.150022, 0.557907, 8.541971], [9.24414, 1.755145, 8.541653], [2.897521, 2.913495, 8.616006], [11.056418, 4.074586, 8.552777], [9.627437, -0.333698, 6.557344], [9.047683, 3.84194, 6.560394], [2.550991, 4.892541, 6.561671], [4.869604, 3.257219, 6.566331], [4.345403, 7.274167, 6.285036], [5.219346, 1.183324, 16.904343], [10.971811, 7.080221, 17.149859], [8.238146, 1.191668, 17.154973], [8.036601, 4.036511, 17.154094], [8.126364, 6.879543, 17.16129], [6.658282, 2.609909, 19.156113], [9.573131, -0.260924, 19.220579], [6.685472, 8.46993, 19.166131], [9.602764, 5.508285, 19.14631], [6.642748, -0.248937, 19.156831], [5.805408, 2.93503, 0.024875], [5.81027, 5.825324, 0.021452], [2.902762, 0.030095, 0.029912], [11.024056, 6.981652, 21.209544], [5.793789, 0.02882, 0.021903], [7.271264, 4.414252, 2.092523], [7.281266, 7.263919, 2.0825], [4.317337, 1.499954, 2.084164], [7.229611, -1.455306, 2.08121], [4.345456, 7.279655, 2.013237], [8.701821, 5.830228, 4.345076], [5.783032, 0.10366, 4.073877], [5.874287, 2.944131, 4.075928], [5.71861, 5.823646, 4.069606], [2.903913, -0.051204, 4.067053], [7.207572, 1.504954, 14.661382], [6.669382, 5.531127, 14.937504], [3.218719, 0.841288, 14.665358], [8.447204, 7.888699, 14.663278], [10.662777, 6.049492, 14.667263], [6.371556, 7.525721, 12.680575], [8.660986, 5.807857, 12.661092], [5.211114, 1.175969, 12.628341], [7.569351, -0.574775, 12.680113], [6.962667, 3.533234, 12.680667], [5.503835, -0.854792, 10.618543], [10.727104, 6.117977, 10.605927], [7.251322, 1.465335, 10.633857], [6.65995, 5.526325, 10.594679], [3.181393, 0.876785, 10.618945], [7.536898, -0.528713, 8.542735], [6.954464, 3.456719, 8.544689], [6.342942, 7.564656, 8.543266], [8.69761, 5.81785, 8.611932], [5.250951, 1.170292, 8.556687], [6.724163, 5.469231, 6.555041], [3.242148, 0.939931, 6.560384], [5.451444, -0.911919, 6.560096], [10.674834, 6.162278, 6.56221], [7.247495, 1.468113, 6.286973]]}, "relaxed_by_dft_angstrom": {"symbols": ["Ag", "Ag", "Ag", "Ag", "Ag", "Ag", "Ag", "Ag", "Ag", "Ag", "Ag", "Ag", "Ag", "Ag", "Ag", "Ag", "Ag", "Ag", "Ag", "Ag", "Ag", "Ag", "Ag", "Ag", "Ag", "Ag", "Ag", "Ag", "Ag", "Ag", "Ag", "Ag", "Ag", "Ag", "Ag", "Ag", "Ag", "Ag", "Ag", "Ag", "Ag", "Ag", "Ag", "Ag", "Ag", "Ag", "Ag", "Ag", "Ag", "Ag", "Sc", "Ag", "Ag", "Ag", "Ag", "Ag", "Ag", "Ag", "Ag", "Ag", "Ag", "Ag", "Ag", "Ag", "Ag", "Ag", "Ag", "Ag", "Ag", "Ag", "Ag", "Ag", "Ag", "Ag", "Ag", "Ag", "Ag", "Ag", "Ag", "Ag", "Ag", "Ag", "Ag", "Ag", "Ag", "Ag", "Ag", "Ag", "Ag", "Ag", "Ag", "Ag", "Ag", "Ag", "Ag", "Ag", "Ag", "Ag", "Ag", "Ag"], "cell": [[8.707596, -2.902532, 0.0], [2.902532, 8.707596, 0.0], [2.322026, 1.161013, 21.199068]], "positions": [[11.023308, 4.085146, 16.887233], [5.219619, 4.202601, 17.1567], [5.313048, 7.051954, 17.146177], [2.206939, 1.188225, 17.161464], [11.081172, 1.099663, 17.153398], [12.449646, 5.513208, 19.145351], [6.670833, 5.544423, 19.220254], [9.602001, 2.66411, 19.155879], [3.796843, 2.622029, 19.159037], [3.740165, 5.572964, 19.144224], [-0.010354, 0.025384, 0.021508], [8.706922, 0.030766, 0.025686], [8.708279, 2.93211, 0.035381], [5.213252, 4.090281, 21.205406], [2.8804, 5.827095, 0.025777], [1.462424, 1.506944, 2.082417], [10.182682, 1.452124, 2.093241], [10.125746, 4.397559, 2.093084], [4.328377, 4.350182, 2.081405], [7.245079, 1.478497, 2.022426], [2.896394, 2.923532, 4.345035], [2.885164, 5.905022, 4.076038], [11.68147, 5.8424, 4.071834], [8.618025, 0.011269, 4.073111], [8.709191, 2.84776, 4.070738], [4.281473, 7.330419, 14.661973], [9.570065, -0.273984, 14.937438], [9.046361, 3.722306, 14.665009], [11.370763, 2.104422, 14.661497], [4.880035, 3.169243, 14.665463], [9.292142, 1.715807, 12.667842], [2.860681, 2.92179, 12.670664], [11.015809, 4.079436, 12.608768], [4.671781, 5.247541, 12.66902], [12.750293, 6.440307, 12.671321], [11.31907, 2.047147, 10.606028], [4.932013, 3.212712, 10.617873], [4.350487, 7.280754, 10.622658], [9.561975, -0.279207, 10.594482], [8.984683, 3.77042, 10.605844], [4.639172, 5.277318, 8.540729], [1.150022, 0.557907, 8.541971], [9.24414, 1.755145, 8.541653], [2.897521, 2.913495, 8.616006], [11.056418, 4.074586, 8.552777], [9.627437, -0.333698, 6.557344], [9.047683, 3.84194, 6.560394], [2.550991, 4.892541, 6.561671], [4.869604, 3.257219, 6.566331], [4.345403, 7.274167, 6.285036], [5.219346, 1.183324, 16.904343], [10.971811, 7.080221, 17.149859], [8.238146, 1.191668, 17.154973], [8.036601, 4.036511, 17.154094], [8.126364, 6.879543, 17.16129], [6.658282, 2.609909, 19.156113], [9.573131, -0.260924, 19.220579], [6.685472, 8.46993, 19.166131], [9.602764, 5.508285, 19.14631], [6.642748, -0.248937, 19.156831], [5.805408, 2.93503, 0.024875], [5.81027, 5.825324, 0.021452], [2.902762, 0.030095, 0.029912], [11.024056, 6.981652, 21.209544], [5.793789, 0.02882, 0.021903], [7.271264, 4.414252, 2.092523], [7.281266, 7.263919, 2.0825], [4.317337, 1.499954, 2.084164], [7.229611, -1.455306, 2.08121], [4.345456, 7.279655, 2.013237], [8.701821, 5.830228, 4.345076], [5.783032, 0.10366, 4.073877], [5.874287, 2.944131, 4.075928], [5.71861, 5.823646, 4.069606], [2.903913, -0.051204, 4.067053], [7.207572, 1.504954, 14.661382], [6.669382, 5.531127, 14.937504], [3.218719, 0.841288, 14.665358], [8.447204, 7.888699, 14.663278], [10.662777, 6.049492, 14.667263], [6.371556, 7.525721, 12.680575], [8.660986, 5.807857, 12.661092], [5.211114, 1.175969, 12.628341], [7.569351, -0.574775, 12.680113], [6.962667, 3.533234, 12.680667], [5.503835, -0.854792, 10.618543], [10.727104, 6.117977, 10.605927], [7.251322, 1.465335, 10.633857], [6.65995, 5.526325, 10.594679], [3.181393, 0.876785, 10.618945], [7.536898, -0.528713, 8.542735], [6.954464, 3.456719, 8.544689], [6.342942, 7.564656, 8.543266], [8.69761, 5.81785, 8.611932], [5.250951, 1.170292, 8.556687], [6.724163, 5.469231, 6.555041], [3.242148, 0.939931, 6.560384], [5.451444, -0.911919, 6.560096], [10.674834, 6.162278, 6.56221], [7.247495, 1.468113, 6.286973]]}}, {"cell": "Σ5(100) twist boundary with one Sc", "site": "in place of one Ag, 0.1 Å from site 3, with like sites only 2.85 Å apart, 12 neighbours at 2.87–3.03 Å and the next at 4.02", "energy_from_the_grain_eV": -0.079, "k_mesh": [4, 4, 2], "energy_eV": -754926.2477852856, "stress_GPa": [[0.929, -0.0202, 0.0441], [-0.0202, 0.9196, -0.0172], [0.0441, -0.0172, 0.1535]], "total_site_moment_bohr_magnetons": 0.0, "start_made_by": "relaxation in the learned potential PET-OMat", "start_angstrom": {"symbols": ["Ag", "Ag", "Ag", "Ag", "Ag", "Ag", "Ag", "Ag", "Ag", "Ag", "Ag", "Ag", "Ag", "Ag", "Ag", "Ag", "Ag", "Ag", "Ag", "Ag", "Ag", "Ag", "Ag", "Ag", "Ag", "Ag", "Ag", "Ag", "Ag", "Ag", "Ag", "Ag", "Ag", "Ag", "Ag", "Ag", "Ag", "Ag", "Ag", "Ag", "Ag", "Ag", "Ag", "Ag", "Ag", "Ag", "Ag", "Ag", "Ag", "Ag", "Ag", "Ag", "Ag", "Ag", "Ag", "Ag", "Ag", "Ag", "Ag", "Ag", "Ag", "Ag", "Ag", "Ag", "Ag", "Ag", "Ag", "Ag", "Ag", "Ag", "Ag", "Ag", "Ag", "Ag", "Ag", "Ag", "Ag", "Ag", "Ag", "Ag", "Ag", "Sc", "Ag", "Ag", "Ag", "Ag", "Ag", "Ag", "Ag", "Ag", "Ag", "Ag", "Ag", "Ag", "Ag", "Ag", "Ag", "Ag", "Ag", "Ag"], "cell": [[8.707596, -2.902532, 0.0], [2.902532, 8.707596, 0.0], [2.322026, 1.161013, 21.199068]], "positions": [[11.013992, 4.094562, 16.894282], [5.158093, 4.186206, 17.155098], [5.262573, 7.02168, 17.174251], [2.199979, 1.189402, 17.149771], [10.988921, 1.130261, 17.168176], [12.418413, 5.532193, 19.143989], [6.636767, 5.555449, 19.216579], [9.557352, 2.691305, 19.157123], [3.75961, 2.631324, 19.146575], [3.701176, 5.577091, 19.149549], [-0.03995, 0.041394, 0.01776], [8.677527, 0.041078, 0.015345], [8.676886, 2.948951, 0.034126], [5.179642, 4.102991, 21.201683], [2.853304, 5.849081, 0.014669], [1.428472, 1.525847, 2.082401], [10.15732, 1.471579, 2.088732], [10.094616, 4.417606, 2.086389], [4.298076, 4.367227, 2.079689], [7.217562, 1.48276, 2.014262], [2.883404, 2.935279, 4.34148], [2.852698, 5.925147, 4.078305], [11.652552, 5.85796, 4.064826], [8.593226, 0.029981, 4.075024], [8.678024, 2.866236, 4.061844], [4.330116, 7.29709, 14.658278], [9.590644, -0.265184, 14.941424], [9.075563, 3.702757, 14.693972], [11.420882, 2.079345, 14.674789], [4.909836, 3.125856, 14.670384], [9.3298, 1.723154, 12.68303], [2.893313, 2.900444, 12.682451], [11.069377, 4.055114, 12.615503], [4.7273, 5.201922, 12.680493], [12.785024, 6.436287, 12.684862], [11.34929, 2.02531, 10.613013], [4.959379, 3.19229, 10.611826], [4.384781, 7.257612, 10.621551], [9.596854, -0.290386, 10.599205], [9.018046, 3.746289, 10.602012], [4.654502, 5.264186, 8.531705], [1.194187, 0.540249, 8.529431], [9.270333, 1.728546, 8.526237], [2.921907, 2.897665, 8.611079], [11.084846, 4.054993, 8.553979], [9.652407, -0.363132, 6.53971], [9.075905, 3.829998, 6.557919], [2.5695, 4.876825, 6.556225], [4.892779, 3.257487, 6.561364], [4.360648, 7.268303, 6.282018], [5.198305, 1.206996, 16.903769], [10.96435, 7.101355, 17.162586], [8.169849, 1.222337, 17.171564], [8.011771, 4.100642, 17.154788], [8.085418, 6.937981, 17.173396], [6.618207, 2.634227, 19.145575], [9.541038, -0.248225, 19.216865], [6.652694, 8.492867, 19.158306], [9.568883, 5.536405, 19.145745], [6.601224, -0.222495, 19.153095], [5.768618, 2.946425, 0.020772], [5.776439, 5.844335, 0.017052], [2.869779, 0.048637, 0.032561], [10.985566, 7.005151, 21.202816], [5.756152, 0.044105, 0.013546], [7.239527, 4.427105, 2.084881], [7.252893, 7.275861, 2.087448], [4.287467, 1.513329, 2.08372], [7.197997, -1.436582, 2.081028], [4.315783, 7.288982, 2.013786], [8.687965, 5.836408, 4.345193], [5.745006, 0.117106, 4.081763], [5.851709, 2.948804, 4.060924], [5.696278, 5.82832, 4.077451], [2.864788, -0.037901, 4.056269], [7.220553, 1.503223, 14.662467], [6.692711, 5.530739, 14.941347], [3.263355, 0.807211, 14.68501], [8.516264, 7.893746, 14.689704], [10.743417, 6.033624, 14.685776], [6.393869, 7.520302, 12.678906], [8.7017, 5.793621, 12.687873], [5.227888, 1.13397, 12.615321], [7.61058, -0.572905, 12.684614], [6.989015, 3.488041, 12.677223], [5.536264, -0.865662, 10.601265], [10.776569, 6.099571, 10.605878], [7.284895, 1.446204, 10.623691], [6.681588, 5.508521, 10.590755], [3.205184, 0.863161, 10.609793], [7.573312, -0.545316, 8.542467], [6.983515, 3.444416, 8.540537], [6.370898, 7.551327, 8.536326], [8.727123, 5.798289, 8.623552], [5.281823, 1.169032, 8.542716], [6.749139, 5.460907, 6.553883], [3.290271, 0.926905, 6.543008], [5.492711, -0.928539, 6.568508], [10.69883, 6.139715, 6.574626], [7.261421, 1.4641, 6.282947]]}, "relaxed_by_dft_angstrom": {"symbols": ["Ag", "Ag", "Ag", "Ag", "Ag", "Ag", "Ag", "Ag", "Ag", "Ag", "Ag", "Ag", "Ag", "Ag", "Ag", "Ag", "Ag", "Ag", "Ag", "Ag", "Ag", "Ag", "Ag", "Ag", "Ag", "Ag", "Ag", "Ag", "Ag", "Ag", "Ag", "Ag", "Ag", "Ag", "Ag", "Ag", "Ag", "Ag", "Ag", "Ag", "Ag", "Ag", "Ag", "Ag", "Ag", "Ag", "Ag", "Ag", "Ag", "Ag", "Ag", "Ag", "Ag", "Ag", "Ag", "Ag", "Ag", "Ag", "Ag", "Ag", "Ag", "Ag", "Ag", "Ag", "Ag", "Ag", "Ag", "Ag", "Ag", "Ag", "Ag", "Ag", "Ag", "Ag", "Ag", "Ag", "Ag", "Ag", "Ag", "Ag", "Ag", "Sc", "Ag", "Ag", "Ag", "Ag", "Ag", "Ag", "Ag", "Ag", "Ag", "Ag", "Ag", "Ag", "Ag", "Ag", "Ag", "Ag", "Ag", "Ag"], "cell": [[8.707596, -2.902532, 0.0], [2.902532, 8.707596, 0.0], [2.322026, 1.161013, 21.199068]], "positions": [[11.013992, 4.094562, 16.894282], [5.158093, 4.186206, 17.155098], [5.262573, 7.02168, 17.174251], [2.199979, 1.189402, 17.149771], [10.988921, 1.130261, 17.168176], [12.418413, 5.532193, 19.143989], [6.636767, 5.555449, 19.216579], [9.557352, 2.691305, 19.157123], [3.75961, 2.631324, 19.146575], [3.701176, 5.577091, 19.149549], [-0.03995, 0.041394, 0.01776], [8.677527, 0.041078, 0.015345], [8.676886, 2.948951, 0.034126], [5.179642, 4.102991, 21.201683], [2.853304, 5.849081, 0.014669], [1.428472, 1.525847, 2.082401], [10.15732, 1.471579, 2.088732], [10.094616, 4.417606, 2.086389], [4.298076, 4.367227, 2.079689], [7.217562, 1.48276, 2.014262], [2.883404, 2.935279, 4.34148], [2.852698, 5.925147, 4.078305], [11.652552, 5.85796, 4.064826], [8.593226, 0.029981, 4.075024], [8.678024, 2.866236, 4.061844], [4.330116, 7.29709, 14.658278], [9.590644, -0.265184, 14.941424], [9.075563, 3.702757, 14.693972], [11.420882, 2.079345, 14.674789], [4.909836, 3.125856, 14.670384], [9.3298, 1.723154, 12.68303], [2.893313, 2.900444, 12.682451], [11.069377, 4.055114, 12.615503], [4.7273, 5.201922, 12.680493], [12.785024, 6.436287, 12.684862], [11.34929, 2.02531, 10.613013], [4.959379, 3.19229, 10.611826], [4.384781, 7.257612, 10.621551], [9.596854, -0.290386, 10.599205], [9.018046, 3.746289, 10.602012], [4.654502, 5.264186, 8.531705], [1.194187, 0.540249, 8.529431], [9.270333, 1.728546, 8.526237], [2.921907, 2.897665, 8.611079], [11.084846, 4.054993, 8.553979], [9.652407, -0.363132, 6.53971], [9.075905, 3.829998, 6.557919], [2.5695, 4.876825, 6.556225], [4.892779, 3.257487, 6.561364], [4.360648, 7.268303, 6.282018], [5.198305, 1.206996, 16.903769], [10.96435, 7.101355, 17.162586], [8.169849, 1.222337, 17.171564], [8.011771, 4.100642, 17.154788], [8.085418, 6.937981, 17.173396], [6.618207, 2.634227, 19.145575], [9.541038, -0.248225, 19.216865], [6.652694, 8.492867, 19.158306], [9.568883, 5.536405, 19.145745], [6.601224, -0.222495, 19.153095], [5.768618, 2.946425, 0.020772], [5.776439, 5.844335, 0.017052], [2.869779, 0.048637, 0.032561], [10.985566, 7.005151, 21.202816], [5.756152, 0.044105, 0.013546], [7.239527, 4.427105, 2.084881], [7.252893, 7.275861, 2.087448], [4.287467, 1.513329, 2.08372], [7.197997, -1.436582, 2.081028], [4.315783, 7.288982, 2.013786], [8.687965, 5.836408, 4.345193], [5.745006, 0.117106, 4.081763], [5.851709, 2.948804, 4.060924], [5.696278, 5.82832, 4.077451], [2.864788, -0.037901, 4.056269], [7.220553, 1.503223, 14.662467], [6.692711, 5.530739, 14.941347], [3.263355, 0.807211, 14.68501], [8.516264, 7.893746, 14.689704], [10.743417, 6.033624, 14.685776], [6.393869, 7.520302, 12.678906], [8.7017, 5.793621, 12.687873], [5.227888, 1.13397, 12.615321], [7.61058, -0.572905, 12.684614], [6.989015, 3.488041, 12.677223], [5.536264, -0.865662, 10.601265], [10.776569, 6.099571, 10.605878], [7.284895, 1.446204, 10.623691], [6.681588, 5.508521, 10.590755], [3.205184, 0.863161, 10.609793], [7.573312, -0.545316, 8.542467], [6.983515, 3.444416, 8.540537], [6.370898, 7.551327, 8.536326], [8.727123, 5.798289, 8.623552], [5.281823, 1.169032, 8.542716], [6.749139, 5.460907, 6.553883], [3.290271, 0.926905, 6.543008], [5.492711, -0.928539, 6.568508], [10.69883, 6.139715, 6.574626], [7.261421, 1.4641, 6.282947]]}}, {"cell": "Σ5(100) twist boundary with one Sc", "site": "in place of one Ag, 0.0 Å from site 4, 12 neighbours at 2.89–2.95 Å and the next at 4.06", "energy_from_the_grain_eV": -0.011, "k_mesh": [4, 4, 2], "energy_eV": -754926.1777025084, "stress_GPa": [[0.8833, -0.0257, -0.0229], [-0.0257, 0.9503, 0.026], [-0.0229, 0.026, 0.0874]], "total_site_moment_bohr_magnetons": 0.0, "start_made_by": "relaxation in the learned potential PET-OMat", "start_angstrom": {"symbols": ["Ag", "Ag", "Ag", "Ag", "Ag", "Ag", "Ag", "Ag", "Ag", "Ag", "Ag", "Ag", "Ag", "Ag", "Ag", "Ag", "Ag", "Ag", "Ag", "Ag", "Ag", "Ag", "Ag", "Ag", "Ag", "Ag", "Ag", "Ag", "Ag", "Ag", "Ag", "Ag", "Ag", "Ag", "Ag", "Ag", "Ag", "Ag", "Ag", "Ag", "Ag", "Ag", "Ag", "Ag", "Ag", "Ag", "Ag", "Ag", "Ag", "Ag", "Ag", "Ag", "Ag", "Ag", "Ag", "Ag", "Ag", "Ag", "Ag", "Ag", "Ag", "Ag", "Ag", "Ag", "Ag", "Ag", "Ag", "Ag", "Ag", "Ag", "Ag", "Ag", "Ag", "Ag", "Ag", "Ag", "Ag", "Ag", "Ag", "Ag", "Ag", "Ag", "Ag", "Ag", "Ag", "Ag", "Ag", "Ag", "Ag", "Ag", "Ag", "Ag", "Ag", "Sc", "Ag", "Ag", "Ag", "Ag", "Ag", "Ag"], "cell": [[8.707596, -2.902532, 0.0], [2.902532, 8.707596, 0.0], [2.322026, 1.161013, 21.199068]], "positions": [[11.025586, 4.086158, 16.884645], [5.220775, 4.169089, 17.165646], [5.307178, 7.008082, 17.154657], [2.246802, 1.178157, 17.168092], [11.047264, 1.107542, 17.16463], [12.464276, 5.509074, 19.144082], [6.677659, 5.546178, 19.213499], [9.599489, 2.66719, 19.150746], [3.807324, 2.615856, 19.145997], [3.74293, 5.563891, 19.142165], [-0.000581, 0.025344, 0.010247], [8.719272, 0.024244, 0.011899], [8.713233, 2.933282, 0.026891], [5.219716, 4.085464, 21.193668], [2.891711, 5.83189, 0.012119], [1.47002, 1.510031, 2.078942], [10.193202, 1.454008, 2.079268], [10.124218, 4.399437, 2.081403], [4.331847, 4.347913, 2.070464], [7.252936, 1.474291, 2.002104], [2.897784, 2.924207, 4.352969], [2.88362, 5.898151, 4.067785], [11.688747, 5.831838, 4.046676], [8.633711, 0.010509, 4.065547], [8.702537, 2.844149, 4.042797], [4.278065, 7.321633, 14.67416], [9.570894, -0.281884, 14.951756], [9.031907, 3.739163, 14.665628], [11.338841, 2.103485, 14.673826], [4.848689, 3.160282, 14.685425], [9.270591, 1.705093, 12.701545], [2.852899, 2.919745, 12.675569], [11.01358, 4.078771, 12.618505], [4.648006, 5.233508, 12.702677], [12.772024, 6.441387, 12.704231], [11.312458, 2.047507, 10.619491], [4.924964, 3.208848, 10.61849], [4.346418, 7.272631, 10.635134], [9.555522, -0.271118, 10.605158], [8.976105, 3.765547, 10.634781], [4.658666, 5.250602, 8.549041], [1.118769, 0.579163, 8.552188], [9.264498, 1.785438, 8.552601], [2.891464, 2.91515, 8.624342], [11.075507, 4.076409, 8.552275], [9.618949, -0.29362, 6.569415], [9.071475, 3.828033, 6.539113], [2.585764, 4.895443, 6.567249], [4.870737, 3.21592, 6.571414], [4.343618, 7.271659, 6.275896], [5.225218, 1.184788, 16.888242], [11.021326, 7.066448, 17.161067], [8.213029, 1.199495, 17.154208], [8.053813, 4.08064, 17.163055], [8.141343, 6.913732, 17.159869], [6.66179, 2.606097, 19.142385], [9.579057, -0.260685, 19.214774], [6.69729, 8.472187, 19.151757], [9.610434, 5.518412, 19.144044], [6.645708, -0.242585, 19.140329], [5.803765, 2.928998, 0.011375], [5.817242, 5.83008, 0.009616], [2.910266, 0.030017, 0.028408], [11.023531, 6.988962, 21.196634], [5.79516, 0.027467, 0.01029], [7.268893, 4.413779, 2.080264], [7.291726, 7.264873, 2.081371], [4.320259, 1.502106, 2.081542], [7.238941, -1.457603, 2.071516], [4.350461, 7.278919, 2.000967], [8.703565, 5.827782, 4.350211], [5.802271, 0.107442, 4.048646], [5.871584, 2.946169, 4.068914], [5.718216, 5.832333, 4.044859], [2.912669, -0.045486, 4.064466], [7.179619, 1.523102, 14.675238], [6.666883, 5.53216, 14.942133], [3.239811, 0.82394, 14.68104], [8.455733, 7.903319, 14.664404], [10.664828, 6.056638, 14.672966], [6.365465, 7.52374, 12.691961], [8.659052, 5.822387, 12.668487], [5.20261, 1.193432, 12.632501], [7.569143, -0.568216, 12.691575], [6.946244, 3.536459, 12.694678], [5.500895, -0.845597, 10.63512], [10.742498, 6.11918, 10.631456], [7.246888, 1.467566, 10.637322], [6.639956, 5.526003, 10.618384], [3.166715, 0.873901, 10.62063], [7.530436, -0.506652, 8.542199], [6.953854, 3.433763, 8.544051], [6.314235, 7.558235, 8.541679], [8.694888, 5.815528, 8.610233], [5.222373, 1.14223, 8.561818], [6.706562, 5.440075, 6.536901], [3.196102, 0.936286, 6.570603], [5.419531, -0.899724, 6.538036], [10.686904, 6.188528, 6.541114], [7.247635, 1.466588, 6.277319]]}, "relaxed_by_dft_angstrom": {"symbols": ["Ag", "Ag", "Ag", "Ag", "Ag", "Ag", "Ag", "Ag", "Ag", "Ag", "Ag", "Ag", "Ag", "Ag", "Ag", "Ag", "Ag", "Ag", "Ag", "Ag", "Ag", "Ag", "Ag", "Ag", "Ag", "Ag", "Ag", "Ag", "Ag", "Ag", "Ag", "Ag", "Ag", "Ag", "Ag", "Ag", "Ag", "Ag", "Ag", "Ag", "Ag", "Ag", "Ag", "Ag", "Ag", "Ag", "Ag", "Ag", "Ag", "Ag", "Ag", "Ag", "Ag", "Ag", "Ag", "Ag", "Ag", "Ag", "Ag", "Ag", "Ag", "Ag", "Ag", "Ag", "Ag", "Ag", "Ag", "Ag", "Ag", "Ag", "Ag", "Ag", "Ag", "Ag", "Ag", "Ag", "Ag", "Ag", "Ag", "Ag", "Ag", "Ag", "Ag", "Ag", "Ag", "Ag", "Ag", "Ag", "Ag", "Ag", "Ag", "Ag", "Ag", "Sc", "Ag", "Ag", "Ag", "Ag", "Ag", "Ag"], "cell": [[8.707596, -2.902532, 0.0], [2.902532, 8.707596, 0.0], [2.322026, 1.161013, 21.199068]], "positions": [[11.025586, 4.086158, 16.884645], [5.220775, 4.169089, 17.165646], [5.307178, 7.008082, 17.154657], [2.246802, 1.178157, 17.168092], [11.047264, 1.107542, 17.16463], [12.464276, 5.509074, 19.144082], [6.677659, 5.546178, 19.213499], [9.599489, 2.66719, 19.150746], [3.807324, 2.615856, 19.145997], [3.74293, 5.563891, 19.142165], [-0.000581, 0.025344, 0.010247], [8.719272, 0.024244, 0.011899], [8.713233, 2.933282, 0.026891], [5.219716, 4.085464, 21.193668], [2.891711, 5.83189, 0.012119], [1.47002, 1.510031, 2.078942], [10.193202, 1.454008, 2.079268], [10.124218, 4.399437, 2.081403], [4.331847, 4.347913, 2.070464], [7.252936, 1.474291, 2.002104], [2.897784, 2.924207, 4.352969], [2.88362, 5.898151, 4.067785], [11.688747, 5.831838, 4.046676], [8.633711, 0.010509, 4.065547], [8.702537, 2.844149, 4.042797], [4.278065, 7.321633, 14.67416], [9.570894, -0.281884, 14.951756], [9.031907, 3.739163, 14.665628], [11.338841, 2.103485, 14.673826], [4.848689, 3.160282, 14.685425], [9.270591, 1.705093, 12.701545], [2.852899, 2.919745, 12.675569], [11.01358, 4.078771, 12.618505], [4.648006, 5.233508, 12.702677], [12.772024, 6.441387, 12.704231], [11.312458, 2.047507, 10.619491], [4.924964, 3.208848, 10.61849], [4.346418, 7.272631, 10.635134], [9.555522, -0.271118, 10.605158], [8.976105, 3.765547, 10.634781], [4.658666, 5.250602, 8.549041], [1.118769, 0.579163, 8.552188], [9.264498, 1.785438, 8.552601], [2.891464, 2.91515, 8.624342], [11.075507, 4.076409, 8.552275], [9.618949, -0.29362, 6.569415], [9.071475, 3.828033, 6.539113], [2.585764, 4.895443, 6.567249], [4.870737, 3.21592, 6.571414], [4.343618, 7.271659, 6.275896], [5.225218, 1.184788, 16.888242], [11.021326, 7.066448, 17.161067], [8.213029, 1.199495, 17.154208], [8.053813, 4.08064, 17.163055], [8.141343, 6.913732, 17.159869], [6.66179, 2.606097, 19.142385], [9.579057, -0.260685, 19.214774], [6.69729, 8.472187, 19.151757], [9.610434, 5.518412, 19.144044], [6.645708, -0.242585, 19.140329], [5.803765, 2.928998, 0.011375], [5.817242, 5.83008, 0.009616], [2.910266, 0.030017, 0.028408], [11.023531, 6.988962, 21.196634], [5.79516, 0.027467, 0.01029], [7.268893, 4.413779, 2.080264], [7.291726, 7.264873, 2.081371], [4.320259, 1.502106, 2.081542], [7.238941, -1.457603, 2.071516], [4.350461, 7.278919, 2.000967], [8.703565, 5.827782, 4.350211], [5.802271, 0.107442, 4.048646], [5.871584, 2.946169, 4.068914], [5.718216, 5.832333, 4.044859], [2.912669, -0.045486, 4.064466], [7.179619, 1.523102, 14.675238], [6.666883, 5.53216, 14.942133], [3.239811, 0.82394, 14.68104], [8.455733, 7.903319, 14.664404], [10.664828, 6.056638, 14.672966], [6.365465, 7.52374, 12.691961], [8.659052, 5.822387, 12.668487], [5.20261, 1.193432, 12.632501], [7.569143, -0.568216, 12.691575], [6.946244, 3.536459, 12.694678], [5.500895, -0.845597, 10.63512], [10.742498, 6.11918, 10.631456], [7.246888, 1.467566, 10.637322], [6.639956, 5.526003, 10.618384], [3.166715, 0.873901, 10.62063], [7.530436, -0.506652, 8.542199], [6.953854, 3.433763, 8.544051], [6.314235, 7.558235, 8.541679], [8.694888, 5.815528, 8.610233], [5.222373, 1.14223, 8.561818], [6.706562, 5.440075, 6.536901], [3.196102, 0.936286, 6.570603], [5.419531, -0.899724, 6.538036], [10.686904, 6.188528, 6.541114], [7.247635, 1.466588, 6.277319]]}}, {"cell": "Σ5(100) twist boundary with one Sc", "site": "interstitial, with the grains slid, 13 neighbours at 2.81–3.30 Å and the next at 4.03", "energy_from_the_grain_eV": 0.402, "k_mesh": [4, 4, 2], "energy_eV": -762529.6419425632, "stress_GPa": [[-0.3792, -0.2164, -0.1383], [-0.2164, -0.3821, -0.1122], [-0.1383, -0.1122, -0.7974]], "total_site_moment_bohr_magnetons": 0.0, "start_made_by": "relaxation in the learned potential PET-OMat", "start_angstrom": {"symbols": ["Ag", "Ag", "Ag", "Ag", "Ag", "Ag", "Ag", "Ag", "Ag", "Ag", "Ag", "Ag", "Ag", "Ag", "Ag", "Ag", "Ag", "Ag", "Ag", "Ag", "Ag", "Ag", "Ag", "Ag", "Ag", "Ag", "Ag", "Ag", "Ag", "Ag", "Ag", "Ag", "Ag", "Ag", "Ag", "Ag", "Ag", "Ag", "Ag", "Ag", "Ag", "Ag", "Ag", "Ag", "Ag", "Ag", "Ag", "Ag", "Ag", "Ag", "Ag", "Ag", "Ag", "Ag", "Ag", "Ag", "Ag", "Ag", "Ag", "Ag", "Ag", "Ag", "Ag", "Ag", "Ag", "Ag", "Ag", "Ag", "Ag", "Ag", "Ag", "Ag", "Ag", "Ag", "Ag", "Ag", "Ag", "Ag", "Ag", "Ag", "Ag", "Ag", "Ag", "Ag", "Ag", "Ag", "Ag", "Ag", "Ag", "Ag", "Ag", "Ag", "Ag", "Ag", "Ag", "Ag", "Ag", "Ag", "Ag", "Ag", "Sc"], "cell": [[8.707596, -2.902532, 0.0], [2.902532, 8.707596, 0.0], [2.322026, 1.161013, 21.199068]], "positions": [[10.403499, 4.453751, 17.236356], [4.664091, 4.504978, 17.048258], [4.526222, 7.394803, 17.235816], [1.696182, 1.532937, 17.207574], [10.30942, 1.540004, 16.945432], [11.811877, 5.934702, 19.237355], [6.006428, 5.90776, 19.23095], [8.927764, 2.984221, 19.204928], [3.104127, 3.065538, 19.172535], [3.105417, 5.869601, 19.165686], [-0.668021, 0.411485, 0.049169], [8.051693, 0.409763, 0.06292], [8.03671, 3.294511, 0.015394], [4.543536, 4.466411, 21.255209], [2.213533, 6.202142, 0.041834], [0.813056, 1.828089, 2.082724], [9.458585, 1.882297, 2.12248], [9.462556, 4.7119, 2.092316], [3.657037, 4.758092, 2.032842], [6.596038, 1.86333, 2.097569], [2.221127, 3.343885, 4.070037], [2.302789, 6.246778, 4.14746], [10.842358, 6.222753, 4.023097], [8.062471, 0.300902, 4.064899], [7.959847, 3.23975, 4.312688], [5.274036, 6.5416, 14.74468], [10.168458, -0.379405, 14.662149], [9.865535, 3.438608, 14.692123], [12.020459, 1.69626, 14.627339], [5.29514, 2.61661, 14.814735], [10.052642, 1.431311, 12.514853], [3.569447, 2.468363, 12.62397], [11.829891, 3.731983, 12.632473], [5.314763, 4.765379, 12.522338], [13.508131, 5.999239, 12.615645], [12.057634, 1.64876, 10.53223], [5.611938, 2.789635, 10.492473], [5.122959, 6.892712, 10.593637], [10.316666, -0.671978, 10.574753], [9.803311, 3.444252, 10.500212], [5.377299, 4.870497, 8.516108], [1.919788, 0.229064, 8.581597], [10.086077, 1.360208, 8.49416], [3.625787, 2.553503, 8.468398], [11.802426, 3.677929, 8.524132], [10.241925, -0.697705, 6.45154], [9.718616, 3.443241, 6.55322], [3.454465, 4.607812, 6.29927], [5.743394, 2.753934, 6.565427], [5.150596, 6.974362, 6.5654], [4.54358, 1.578464, 17.259791], [10.506908, 7.45213, 17.17853], [7.403117, 1.625699, 17.168787], [7.518345, 4.458257, 17.224904], [7.335334, 7.342503, 17.140363], [5.999588, 3.043343, 19.215], [8.946767, 0.155244, 19.197345], [6.01883, 8.819042, 19.254647], [8.907554, 5.950273, 19.197172], [6.019604, 0.103619, 19.200062], [5.144674, 3.292946, 0.049121], [5.145151, 6.208878, 0.055988], [2.234809, 0.410348, 0.029139], [10.357973, 7.37446, 21.24036], [5.125963, 0.406322, 0.040166], [6.616613, 4.727406, 2.069367], [6.555373, 7.684106, 2.11154], [3.666638, 1.810529, 2.100652], [6.55604, -1.039944, 2.032819], [3.684231, 7.66709, 2.084557], [8.012368, 6.239432, 4.066282], [5.212827, 0.433926, 4.138965], [5.04959, 3.317378, 4.040956], [5.148906, 6.105155, 4.043299], [2.150613, 0.334561, 4.299889], [8.069928, 1.408207, 14.508947], [7.154697, 4.497522, 14.518814], [3.253237, 0.441656, 15.027801], [8.848841, 8.674172, 15.225339], [9.096991, 6.057162, 15.315639], [7.238021, 7.189072, 12.849577], [9.4769, 5.392608, 12.638927], [5.948846, 0.844134, 12.579928], [8.201419, -0.965649, 12.747055], [7.720521, 3.076526, 12.320283], [6.256291, -1.251899, 10.629774], [11.484172, 5.755253, 10.595171], [8.016998, 1.011269, 10.502449], [7.410718, 5.22342, 10.577999], [3.948098, 0.45548, 10.581855], [8.282856, -0.972784, 8.49835], [7.717448, 3.157207, 8.599888], [7.181124, 7.170967, 8.497796], [9.455332, 5.49149, 8.498081], [5.969468, 0.728605, 8.522523], [7.353738, 5.109929, 6.467058], [3.914613, 0.534077, 6.52777], [6.361165, -1.206507, 6.286298], [11.554275, 5.642426, 6.531907], [8.038187, 1.176119, 6.589728], [11.852811, 5.701559, 14.954368]]}, "relaxed_by_dft_angstrom": {"symbols": ["Ag", "Ag", "Ag", "Ag", "Ag", "Ag", "Ag", "Ag", "Ag", "Ag", "Ag", "Ag", "Ag", "Ag", "Ag", "Ag", "Ag", "Ag", "Ag", "Ag", "Ag", "Ag", "Ag", "Ag", "Ag", "Ag", "Ag", "Ag", "Ag", "Ag", "Ag", "Ag", "Ag", "Ag", "Ag", "Ag", "Ag", "Ag", "Ag", "Ag", "Ag", "Ag", "Ag", "Ag", "Ag", "Ag", "Ag", "Ag", "Ag", "Ag", "Ag", "Ag", "Ag", "Ag", "Ag", "Ag", "Ag", "Ag", "Ag", "Ag", "Ag", "Ag", "Ag", "Ag", "Ag", "Ag", "Ag", "Ag", "Ag", "Ag", "Ag", "Ag", "Ag", "Ag", "Ag", "Ag", "Ag", "Ag", "Ag", "Ag", "Ag", "Ag", "Ag", "Ag", "Ag", "Ag", "Ag", "Ag", "Ag", "Ag", "Ag", "Ag", "Ag", "Ag", "Ag", "Ag", "Ag", "Ag", "Ag", "Ag", "Sc"], "cell": [[8.707596, -2.902532, 0.0], [2.902532, 8.707596, 0.0], [2.322026, 1.161013, 21.199068]], "positions": [[10.396958, 4.454035, 17.231488], [4.652745, 4.50401, 17.048954], [4.52336, 7.401177, 17.231813], [1.691987, 1.540824, 17.207757], [10.31687, 1.542405, 16.942087], [11.810435, 5.93147, 19.244867], [5.999398, 5.909299, 19.240111], [8.927204, 2.985009, 19.206022], [3.106165, 3.063389, 19.176432], [3.104841, 5.873024, 19.16592], [-0.667672, 0.410859, 0.053515], [8.054857, 0.408981, 0.06195], [8.035928, 3.290934, 0.02207], [4.541649, 4.466121, 21.262682], [2.212581, 6.200232, 0.048988], [0.811427, 1.824984, 2.086496], [9.459237, 1.878182, 2.126575], [9.461996, 4.711326, 2.091818], [3.660958, 4.758381, 2.033506], [6.598025, 1.85965, 2.098649], [2.223216, 3.338704, 4.06907], [2.301515, 6.241946, 4.147353], [10.844259, 6.216794, 4.024685], [8.063499, 0.299425, 4.070539], [7.960852, 3.23547, 4.316469], [5.27023, 6.548113, 14.744062], [10.179696, -0.374724, 14.659127], [9.861962, 3.440377, 14.685507], [12.026042, 1.705032, 14.620766], [5.267876, 2.599179, 14.816953], [10.055507, 1.434178, 12.505259], [3.573494, 2.47876, 12.609237], [11.830461, 3.736537, 12.625366], [5.324426, 4.775272, 12.513063], [13.514641, 6.004933, 12.614626], [12.062613, 1.652025, 10.52368], [5.616312, 2.78953, 10.48909], [5.128069, 6.895524, 10.587351], [10.316572, -0.670492, 10.564788], [9.804944, 3.446527, 10.495727], [5.379983, 4.866908, 8.509096], [1.91956, 0.22999, 8.578145], [10.083453, 1.362109, 8.493607], [3.625013, 2.551091, 8.462796], [11.807103, 3.675969, 8.517612], [10.241425, -0.693903, 6.448326], [9.72344, 3.441923, 6.548796], [3.455008, 4.603094, 6.291965], [5.741454, 2.754816, 6.562759], [5.153188, 6.971664, 6.562282], [4.548972, 1.576437, 17.268859], [10.497899, 7.440243, 17.187229], [7.418654, 1.618587, 17.169534], [7.503525, 4.458011, 17.237396], [7.339118, 7.342597, 17.157023], [5.999644, 3.039173, 19.222863], [8.946055, 0.152702, 19.204485], [6.015184, 8.818213, 19.261045], [8.906116, 5.943804, 19.208817], [6.0221, 0.103933, 19.207764], [5.141992, 3.289124, 0.054392], [5.14754, 6.209457, 0.059566], [2.233171, 0.409781, 0.034621], [10.35711, 7.375525, 21.247194], [5.127354, 0.405045, 0.045859], [6.615944, 4.723804, 2.069574], [6.556235, 7.684671, 2.116946], [3.665536, 1.811226, 2.101323], [6.560274, -1.037778, 2.033216], [3.686094, 7.663841, 2.087058], [8.013416, 6.234973, 4.061723], [5.209481, 0.433077, 4.139093], [5.053891, 3.314096, 4.041686], [5.15241, 6.104894, 4.046437], [2.150598, 0.328891, 4.307499], [8.073606, 1.406629, 14.509813], [7.12513, 4.478599, 14.544393], [3.251384, 0.437225, 15.042691], [8.854789, 8.668308, 15.22799], [9.067099, 6.051536, 15.315075], [7.239138, 7.185058, 12.847467], [9.486905, 5.406647, 12.640423], [5.949408, 0.840631, 12.580881], [8.218756, -0.954446, 12.726866], [7.725231, 3.087557, 12.326921], [6.258548, -1.248186, 10.623191], [11.486266, 5.753939, 10.585191], [8.015669, 1.020676, 10.499745], [7.417812, 5.222562, 10.573557], [3.948482, 0.459896, 10.580098], [8.280071, -0.969807, 8.49187], [7.718516, 3.162141, 8.595139], [7.181316, 7.171625, 8.495941], [9.456116, 5.491094, 8.490185], [5.971968, 0.729946, 8.517998], [7.358291, 5.114325, 6.460268], [3.918329, 0.531831, 6.525225], [6.35948, -1.20553, 6.277192], [11.553619, 5.645922, 6.531674], [8.039005, 1.178354, 6.585969], [11.829811, 5.717827, 14.944647]]}}], "run_times": ["r²SCAN equation of state in the DFT code (1 atoms): 14 s on 16 vCPUs (Intel Xeon).", "vibrations with the learned potential PET-OMat (108 atoms): 63 s on 16 vCPUs (Intel Xeon).", "search for sites, and vibrations, with the learned potential PET-OMat, 4 runs (88 to 108 atoms): 105 to 262 s each on 16 vCPUs (AMD EPYC, Intel Xeon).", "r²SCAN relaxation, 15 runs (88 to 108 atoms): 103 to 683 s each on 16 vCPUs (AMD EPYC, Intel Xeon).", "search for the boundary's structure with the learned potential PET-OMat, 3 runs (88 to 100 atoms): 48 to 56 s each on 16 vCPUs (Intel Xeon)."]}